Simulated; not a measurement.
{"material": "As in Au at 500 K", "family": "solutes at the grain boundaries of liners, plugs and other chip metals", "design": {"metal": "Au", "solute": "As", "kelvin": 500}, "subject": "A solute's segregation to high-angle grain boundaries of a metal", "method": "The DFT code: r²SCAN with PAW at 420 eV and Gaussian smearing of 0.2 eV, extrapolated to none, with spin where the host is Co, and a starting spin on solutes that may keep one. One solute lies in a crystal of 96 to 128 atoms, or at one of three high-angle boundaries in a periodic bicrystal of 80 to 112. The learned potential PET-OMat (or PET-MAD, for Ti, and for O and F in Co, Mo and W) picks up to four sites at each, and DFT relaxes them. The boundaries' widths, the harmonic vibrations and the thermal expansion come from such a potential. White and Coghlan's isotherm combines the sites. Each energy is corrected, from DFT's stress, for the strain that the cell would release if the grain could swell or the boundary widen. The boundary's stiffness is the potential's.", "check_against_measurements": {"summary": "No usable free energy of one solute was found measured in any of these metals, so the checks are on others. On fourteen pairs in Cu, Ni, Al, Pt and Nb, the change between two solutes was 0.28 eV off, against 0.46 for predicting no change, and on ten in Fe it was 0.55 against 0.35, mostly since P and S were 1.1 and 0.7 eV too strong, with nearly every large change in the right direction. The measured values were about 0.6 of ours, so the error grows with the strength. Four pairs in hcp metals were checked, which is too few for a verdict. Ca and Y in Mg (−0.37 and −0.25 eV) were near the −0.32 and −0.27 that we derived from single boundaries' profiles (Mouhib 2024, whose own value from the peak is about −0.16, and Robson 2016). Co and Cr in Zr were too strong by 1.2 and 0.5 eV, against tracer diffusion's −0.07 and 0 (Corvalán Moya 2007), and the cause is unchecked. In an as-grown Ru film, which needn't be at equilibrium, one impurity that segregates in our calculation wasn't enriched at the boundaries (Wang and co-workers). Nothing checks the deepest site or the added volume, and the clean boundaries' energies, which the reports print, failed a check against hot metals, by threefold in W and Mo.", "properties": {"free energy of segregation to the boundaries": {"bar": "unchecked", "least_change_taken_as_resolved": "0.7 eV"}}, "failed": {"a clean boundary's energy": "an error in a change of 0.60 in the logarithm, against a bar of 0.30 and 0.50 for predicting no change"}}, "limits": "Three ordered boundaries stand for a polycrystal's. The sites fill independently, so solutes neither attract nor repel one another, beyond their own images 5 to 10 Å away. Whether the solute would dissolve or precipitate isn't tested. A site is set aside if the boundary rebuilds around it and stays so without the solute. In the small cell one grain can slide about 1 Å towards a solute. Such sites are kept, and their number is rough. A solute with no preference comes out near −0.05 eV, since the sites that are counted can make several monolayers. The boundaries in Ti, hcp Co and Au include twins or other boundaries of low energy, since some that are more general rebuild in the potential. r²SCAN in the DFT code gives hcp Co a fault of −75 mJ/m², against a measured 27 (Korner 1983), and magnetises Pd, which is held nonmagnetic here. The causes are unchecked. A solute with spin starts from one state in each cell, and no lower one is sought. In test cells of non-magnetic metals, of which only Cu's had a grain boundary, other starts lowered none by more than 0.13 eV, except Co in Au (0.7 eV). At the twist boundaries of Ti and hcp Co, the k-mesh lacks some of the cell's symmetry along its long axis, which the DFT code may warn of. The effect wasn't measured.", "values": [{"property": "volume that one dissolved atom adds", "value": 2.737, "unit": "Å³"}, {"property": "free energy of segregation to the boundaries", "value": -0.255, "unit": "eV"}, {"property": "segregation energy at the deepest site that was calculated", "value": -0.399, "unit": "eV"}], "free_energy_of_segregation_eV_by_kelvin": {"400": -0.272, "500": -0.255, "600": -0.245, "700": -0.24, "800": -0.237, "900": -0.236}, "report": "Au is fcc here, with a = 4.124 Å and a bulk modulus of 153 GPa.\nIn the grain, As (in place of one Au, 12 neighbours at 2.80–3.06 Å and the next at 4.00) changes the volume by +2.74 Å³, or +16% of one Au atom's. The learned potential PET-OMat relaxed that cell, and r²SCAN relaxed it further.\nThe energy to move one As from the grain to each site, without vibrations, so that a negative one attracts it. The learned potential PET-OMat picked and first relaxed these sites, and r²SCAN in the DFT code relaxed them further wherever its forces asked for that. A site's number names a place in that clean boundary, and is the same for every solute in this metal. Its count can take in other sites that are nearly alike.\n  Σ9(221) tilt, clean 0.28 J/m² at 0 K:\n    -0.30 eV, counted as 7.8 sites/nm² (in place of one Au, 0.1 Å from site 3, with like sites only 2.92 Å apart, 10 neighbours at 2.65–3.02 Å and the next at 3.81)\n    -0.21 eV, counted as 7.8 sites/nm² (in place of one Au, 0.1 Å from site 1, with like sites only 2.92 Å apart, 10 neighbours at 2.66–2.95 Å and the next at 4.02)\n    -0.12 eV, counted as 3.9 sites/nm² (in place of one Au, 0.3 Å from site 10, with like sites only 2.92 Å apart, 12 neighbours at 2.64–3.33 Å and the next at 3.91)\n    -0.09 eV, counted as 7.8 sites/nm² (interstitial, with like sites only 2.91 Å apart, 8 neighbours at 2.50–2.75 Å and the next at 3.61)\n  Σ11(113) tilt, clean 0.12 J/m² at 0 K:\n    -0.23 eV, counted as 14.2 sites/nm² (in place of one Au, 0.3 Å from site 1, with like sites only 2.75 Å apart, 11 neighbours at 2.62–3.25 Å and the next at 3.95)\n    -0.12 eV, counted as 14.2 sites/nm² (in place of one Au, 0.4 Å from site 2, with like sites only 2.92 Å apart, 12 neighbours at 2.67–3.30 Å and the next at 4.03)\n    -0.12 eV, counted as 7.1 sites/nm² (in place of one Au, 0.4 Å from site 3, with like sites only 2.92 Å apart, 12 neighbours at 2.66–3.33 Å and the next at 3.90)\n  Σ5(100) twist, clean 0.32 J/m² at 0 K:\n    -0.40 eV, counted as 18.8 sites/nm² (in place of one Au, 0.3 Å from site 1, with like sites only 2.70 Å apart, 9 neighbours at 2.56–3.01 Å and the next at 3.40)\n    -0.34 eV, counted as 4.7 sites/nm² (in place of one Au, 0.5 Å from site 2, 4 neighbours at 2.65–2.71 Å and the next at 2.95)\n    -0.22 eV, counted as 4.7 sites/nm² (in place of one Au, 1.1 Å from site 4, with like sites only 2.85 Å apart, 6 neighbours at 2.50–2.83 Å and the next at 3.42)\n    -0.12 eV, counted as 2.4 sites/nm² (interstitial, 9 neighbours at 2.50–3.17 Å and the next at 3.65)\n    Sites set aside, since the metal stayed rebuilt in the potential once the solute was gone: 1.\nTo the three boundaries together, at 500 K and a quarter of a monolayer, the free energy of segregation is -0.26 eV. It would be -0.36 without the vibrations and thermal expansion, which are the learned potential's, on the structures that it relaxed.", "cells": [{"cell": "clean grain", "k_mesh": [3, 3, 3], "energy_eV": -1421658.6467192245, "stress_GPa": [[0.0945, -0.0, -0.0], [-0.0, 0.0945, 0.0], [-0.0, 0.0, 0.0945]], "total_site_moment_bohr_magnetons": 0.0, "start_made_by": "the ideal lattice", "start_angstrom": {"symbols": ["Au", "Au", "Au", "Au", "Au", "Au", "Au", "Au", "Au", "Au", "Au", "Au", "Au", "Au", "Au", "Au", "Au", "Au", "Au", "Au", "Au", "Au", "Au", "Au", "Au", "Au", "Au", "Au", "Au", "Au", "Au", "Au", "Au", "Au", "Au", "Au", "Au", "Au", "Au", "Au", "Au", "Au", "Au", "Au", "Au", "Au", "Au", "Au", "Au", "Au", "Au", "Au", "Au", "Au", "Au", "Au", "Au", "Au", "Au", "Au", "Au", "Au", "Au", "Au", "Au", "Au", "Au", "Au", "Au", "Au", "Au", "Au", "Au", "Au", "Au", "Au", "Au", "Au", "Au", "Au", "Au", "Au", "Au", "Au", "Au", "Au", "Au", "Au", "Au", "Au", "Au", "Au", "Au", "Au", "Au", "Au", "Au", "Au", "Au", "Au", "Au", "Au", "Au", "Au", "Au", "Au", "Au", "Au"], "cell": [[12.3729, 0.0, 0.0], [0.0, 12.3729, 0.0], [0.0, 0.0, 12.3729]], "positions": [[0.0, 0.0, 0.0], [0.0, 2.06215, 2.06215], [2.06215, 0.0, 2.06215], [2.06215, 2.06215, 0.0], [0.0, 0.0, 4.1243], [0.0, 2.06215, 6.18645], [2.06215, 0.0, 6.18645], [2.06215, 2.06215, 4.1243], [0.0, 0.0, 8.2486], [0.0, 2.06215, 10.31075], [2.06215, 0.0, 10.31075], [2.06215, 2.06215, 8.2486], [0.0, 4.1243, 0.0], [0.0, 6.18645, 2.06215], [2.06215, 4.1243, 2.06215], [2.06215, 6.18645, 0.0], [0.0, 4.1243, 4.1243], [0.0, 6.18645, 6.18645], [2.06215, 4.1243, 6.18645], [2.06215, 6.18645, 4.1243], [0.0, 4.1243, 8.2486], [0.0, 6.18645, 10.31075], [2.06215, 4.1243, 10.31075], [2.06215, 6.18645, 8.2486], [0.0, 8.2486, 0.0], [0.0, 10.31075, 2.06215], [2.06215, 8.2486, 2.06215], [2.06215, 10.31075, 0.0], [0.0, 8.2486, 4.1243], [0.0, 10.31075, 6.18645], [2.06215, 8.2486, 6.18645], [2.06215, 10.31075, 4.1243], [0.0, 8.2486, 8.2486], [0.0, 10.31075, 10.31075], [2.06215, 8.2486, 10.31075], [2.06215, 10.31075, 8.2486], [4.1243, 0.0, 0.0], [4.1243, 2.06215, 2.06215], [6.18645, 0.0, 2.06215], [6.18645, 2.06215, 0.0], [4.1243, 0.0, 4.1243], [4.1243, 2.06215, 6.18645], [6.18645, 0.0, 6.18645], [6.18645, 2.06215, 4.1243], [4.1243, 0.0, 8.2486], [4.1243, 2.06215, 10.31075], [6.18645, 0.0, 10.31075], [6.18645, 2.06215, 8.2486], [4.1243, 4.1243, 0.0], [4.1243, 6.18645, 2.06215], [6.18645, 4.1243, 2.06215], [6.18645, 6.18645, 0.0], [4.1243, 4.1243, 4.1243], [4.1243, 6.18645, 6.18645], [6.18645, 4.1243, 6.18645], [6.18645, 6.18645, 4.1243], [4.1243, 4.1243, 8.2486], [4.1243, 6.18645, 10.31075], [6.18645, 4.1243, 10.31075], [6.18645, 6.18645, 8.2486], [4.1243, 8.2486, 0.0], [4.1243, 10.31075, 2.06215], [6.18645, 8.2486, 2.06215], [6.18645, 10.31075, 0.0], [4.1243, 8.2486, 4.1243], [4.1243, 10.31075, 6.18645], [6.18645, 8.2486, 6.18645], [6.18645, 10.31075, 4.1243], [4.1243, 8.2486, 8.2486], [4.1243, 10.31075, 10.31075], [6.18645, 8.2486, 10.31075], [6.18645, 10.31075, 8.2486], [8.2486, 0.0, 0.0], [8.2486, 2.06215, 2.06215], [10.31075, 0.0, 2.06215], [10.31075, 2.06215, 0.0], [8.2486, 0.0, 4.1243], [8.2486, 2.06215, 6.18645], [10.31075, 0.0, 6.18645], [10.31075, 2.06215, 4.1243], [8.2486, 0.0, 8.2486], [8.2486, 2.06215, 10.31075], [10.31075, 0.0, 10.31075], [10.31075, 2.06215, 8.2486], [8.2486, 4.1243, 0.0], [8.2486, 6.18645, 2.06215], [10.31075, 4.1243, 2.06215], [10.31075, 6.18645, 0.0], [8.2486, 4.1243, 4.1243], [8.2486, 6.18645, 6.18645], [10.31075, 4.1243, 6.18645], [10.31075, 6.18645, 4.1243], [8.2486, 4.1243, 8.2486], [8.2486, 6.18645, 10.31075], [10.31075, 4.1243, 10.31075], [10.31075, 6.18645, 8.2486], [8.2486, 8.2486, 0.0], [8.2486, 10.31075, 2.06215], [10.31075, 8.2486, 2.06215], [10.31075, 10.31075, 0.0], [8.2486, 8.2486, 4.1243], [8.2486, 10.31075, 6.18645], [10.31075, 8.2486, 6.18645], [10.31075, 10.31075, 4.1243], [8.2486, 8.2486, 8.2486], [8.2486, 10.31075, 10.31075], [10.31075, 8.2486, 10.31075], [10.31075, 10.31075, 8.2486]]}, "relaxed_by_dft_angstrom": {"symbols": ["Au", "Au", "Au", "Au", "Au", "Au", "Au", "Au", "Au", "Au", "Au", "Au", "Au", "Au", "Au", "Au", "Au", "Au", "Au", "Au", "Au", "Au", "Au", "Au", "Au", "Au", "Au", "Au", "Au", "Au", "Au", "Au", "Au", "Au", "Au", "Au", "Au", "Au", "Au", "Au", "Au", "Au", "Au", "Au", "Au", "Au", "Au", "Au", "Au", "Au", "Au", "Au", "Au", "Au", "Au", "Au", "Au", "Au", "Au", "Au", "Au", "Au", "Au", "Au", "Au", "Au", "Au", "Au", "Au", "Au", "Au", "Au", "Au", "Au", "Au", "Au", "Au", "Au", "Au", "Au", "Au", "Au", "Au", "Au", "Au", "Au", "Au", "Au", "Au", "Au", "Au", "Au", "Au", "Au", "Au", "Au", "Au", "Au", "Au", "Au", "Au", "Au", "Au", "Au", "Au", "Au", "Au", "Au"], "cell": [[12.3729, 0.0, 0.0], [0.0, 12.3729, 0.0], [0.0, 0.0, 12.3729]], "positions": [[0.0, 0.0, 0.0], [0.0, 2.06215, 2.06215], [2.06215, 0.0, 2.06215], [2.06215, 2.06215, 0.0], [0.0, 0.0, 4.1243], [0.0, 2.06215, 6.18645], [2.06215, 0.0, 6.18645], [2.06215, 2.06215, 4.1243], [0.0, 0.0, 8.2486], [0.0, 2.06215, 10.31075], [2.06215, 0.0, 10.31075], [2.06215, 2.06215, 8.2486], [0.0, 4.1243, 0.0], [0.0, 6.18645, 2.06215], [2.06215, 4.1243, 2.06215], [2.06215, 6.18645, 0.0], [0.0, 4.1243, 4.1243], [0.0, 6.18645, 6.18645], [2.06215, 4.1243, 6.18645], [2.06215, 6.18645, 4.1243], [0.0, 4.1243, 8.2486], [0.0, 6.18645, 10.31075], [2.06215, 4.1243, 10.31075], [2.06215, 6.18645, 8.2486], [0.0, 8.2486, 0.0], [0.0, 10.31075, 2.06215], [2.06215, 8.2486, 2.06215], [2.06215, 10.31075, 0.0], [0.0, 8.2486, 4.1243], [0.0, 10.31075, 6.18645], [2.06215, 8.2486, 6.18645], [2.06215, 10.31075, 4.1243], [0.0, 8.2486, 8.2486], [0.0, 10.31075, 10.31075], [2.06215, 8.2486, 10.31075], [2.06215, 10.31075, 8.2486], [4.1243, 0.0, 0.0], [4.1243, 2.06215, 2.06215], [6.18645, 0.0, 2.06215], [6.18645, 2.06215, 0.0], [4.1243, 0.0, 4.1243], [4.1243, 2.06215, 6.18645], [6.18645, 0.0, 6.18645], [6.18645, 2.06215, 4.1243], [4.1243, 0.0, 8.2486], [4.1243, 2.06215, 10.31075], [6.18645, 0.0, 10.31075], [6.18645, 2.06215, 8.2486], [4.1243, 4.1243, 0.0], [4.1243, 6.18645, 2.06215], [6.18645, 4.1243, 2.06215], [6.18645, 6.18645, 0.0], [4.1243, 4.1243, 4.1243], [4.1243, 6.18645, 6.18645], [6.18645, 4.1243, 6.18645], [6.18645, 6.18645, 4.1243], [4.1243, 4.1243, 8.2486], [4.1243, 6.18645, 10.31075], [6.18645, 4.1243, 10.31075], [6.18645, 6.18645, 8.2486], [4.1243, 8.2486, 0.0], [4.1243, 10.31075, 2.06215], [6.18645, 8.2486, 2.06215], [6.18645, 10.31075, 0.0], [4.1243, 8.2486, 4.1243], [4.1243, 10.31075, 6.18645], [6.18645, 8.2486, 6.18645], [6.18645, 10.31075, 4.1243], [4.1243, 8.2486, 8.2486], [4.1243, 10.31075, 10.31075], [6.18645, 8.2486, 10.31075], [6.18645, 10.31075, 8.2486], [8.2486, 0.0, 0.0], [8.2486, 2.06215, 2.06215], [10.31075, 0.0, 2.06215], [10.31075, 2.06215, 0.0], [8.2486, 0.0, 4.1243], [8.2486, 2.06215, 6.18645], [10.31075, 0.0, 6.18645], [10.31075, 2.06215, 4.1243], [8.2486, 0.0, 8.2486], [8.2486, 2.06215, 10.31075], [10.31075, 0.0, 10.31075], [10.31075, 2.06215, 8.2486], [8.2486, 4.1243, 0.0], [8.2486, 6.18645, 2.06215], [10.31075, 4.1243, 2.06215], [10.31075, 6.18645, 0.0], [8.2486, 4.1243, 4.1243], [8.2486, 6.18645, 6.18645], [10.31075, 4.1243, 6.18645], [10.31075, 6.18645, 4.1243], [8.2486, 4.1243, 8.2486], [8.2486, 6.18645, 10.31075], [10.31075, 4.1243, 10.31075], [10.31075, 6.18645, 8.2486], [8.2486, 8.2486, 0.0], [8.2486, 10.31075, 2.06215], [10.31075, 8.2486, 2.06215], [10.31075, 10.31075, 0.0], [8.2486, 8.2486, 4.1243], [8.2486, 10.31075, 6.18645], [10.31075, 8.2486, 6.18645], [10.31075, 10.31075, 4.1243], [8.2486, 8.2486, 8.2486], [8.2486, 10.31075, 10.31075], [10.31075, 8.2486, 10.31075], [10.31075, 10.31075, 8.2486]]}}, {"cell": "grain with one As", "site": "in place of one Au, 12 neighbours at 2.80–3.06 Å and the next at 4.00", "energy_from_the_grain_eV": 0.0, "k_mesh": [3, 3, 3], "energy_eV": -1413358.798131671, "stress_GPa": [[-0.1289, -0.0024, 0.0052], [-0.0024, -0.1246, 0.0008], [0.0052, 0.0008, -0.1253]], "total_site_moment_bohr_magnetons": 0.0, "start_made_by": "relaxation in the learned potential PET-OMat", "start_angstrom": {"symbols": ["As", "Au", "Au", "Au", "Au", "Au", "Au", "Au", "Au", "Au", "Au", "Au", "Au", "Au", "Au", "Au", "Au", "Au", "Au", "Au", "Au", "Au", "Au", "Au", "Au", "Au", "Au", "Au", "Au", "Au", "Au", "Au", "Au", "Au", "Au", "Au", "Au", "Au", "Au", "Au", "Au", "Au", "Au", "Au", "Au", "Au", "Au", "Au", "Au", "Au", "Au", "Au", "Au", "Au", "Au", "Au", "Au", "Au", "Au", "Au", "Au", "Au", "Au", "Au", "Au", "Au", "Au", "Au", "Au", "Au", "Au", "Au", "Au", "Au", "Au", "Au", "Au", "Au", "Au", "Au", "Au", "Au", "Au", "Au", "Au", "Au", "Au", "Au", "Au", "Au", "Au", "Au", "Au", "Au", "Au", "Au", "Au", "Au", "Au", "Au", "Au", "Au", "Au", "Au", "Au", "Au", "Au", "Au"], "cell": [[12.3729, 0.0, 0.0], [0.0, 12.3729, 0.0], [0.0, 0.0, 12.3729]], "positions": [[0.325474, 0.073726, -0.144372], [-0.020508, 2.05821, 2.064848], [2.072187, -0.001936, 2.078946], [2.11631, 2.103397, 0.009707], [-0.011022, 6.8e-05, 4.120169], [-0.009251, 2.0591, 6.191856], [2.052608, 0.001595, 6.187978], [2.051875, 2.065522, 4.128023], [-0.001785, 0.000981, 8.253044], [-0.012937, 2.074839, 10.304428], [2.137901, -0.001022, 10.256742], [2.065794, 2.075432, 8.238328], [-0.005766, 4.121425, 0.008688], [-0.010085, 6.18921, 2.069179], [2.051509, 4.132891, 2.077419], [2.049581, 6.190384, 0.008281], [-0.005774, 4.124392, 4.136603], [-0.003431, 6.18218, 6.204666], [2.056211, 4.128333, 6.189609], [2.053203, 6.188515, 4.133399], [-0.004201, 4.122205, 8.261675], [-0.008315, 6.189641, 10.327047], [2.063277, 4.136559, 10.309425], [2.057481, 6.189751, 8.255136], [-0.008018, 8.264874, 0.010064], [-0.023834, 10.3123, 2.070788], [2.049183, 8.249208, 2.07591], [2.086151, 10.29509, 0.010249], [-0.007045, 8.241818, 4.142594], [-0.009184, 10.312632, 6.192813], [2.056002, 8.247318, 6.191112], [2.050045, 10.308173, 4.130344], [-0.004457, 8.248028, 8.260013], [-0.01495, 10.309346, 10.312867], [2.057756, 8.248558, 10.313871], [2.061194, 10.300871, 8.239897], [4.159698, 0.000668, 0.00647], [4.138276, 2.068743, 2.081176], [6.188058, 0.000143, 2.078971], [6.193023, 2.06932, 0.010985], [4.113397, 0.001528, 4.133301], [4.123099, 2.071046, 6.184883], [6.171166, 0.002602, 6.1945], [6.187011, 2.069457, 4.136105], [4.135089, 0.002478, 8.239026], [4.157002, 2.080704, 10.303314], [6.196209, 0.000846, 10.315039], [6.197609, 2.071528, 8.246635], [4.12376, 4.135622, 0.008865], [4.115468, 6.190906, 2.0745], [6.186654, 4.132509, 2.076234], [6.165127, 6.187032, 0.008958], [4.118167, 4.12994, 4.131306], [4.118863, 6.189229, 6.1925], [6.185072, 4.13191, 6.191939], [6.181952, 6.189012, 4.134981], [4.125016, 4.13198, 8.249071], [4.12169, 6.192294, 10.312516], [6.193794, 4.135677, 10.312592], [6.186149, 6.189657, 8.250833], [4.115569, 8.245298, 0.00872], [4.131135, 10.306769, 2.076179], [6.183066, 8.245216, 2.074829], [6.190242, 10.304591, 0.011751], [4.117262, 8.248354, 4.131777], [4.121644, 10.308032, 6.185573], [6.184025, 8.247183, 6.192524], [6.185068, 10.3079, 4.13569], [4.123572, 8.2488, 8.250263], [4.149779, 10.296403, 10.308431], [6.190574, 8.24417, 10.313348], [6.193991, 10.307668, 8.248187], [8.255698, -0.000469, 0.013575], [8.244489, 2.064489, 2.075933], [10.301316, -0.00394, 2.067413], [10.297971, 2.061574, 0.016334], [8.228865, 0.001124, 4.146974], [8.248979, 2.067662, 6.191857], [10.30133, 0.00014, 6.19289], [10.302232, 2.060311, 4.129951], [8.239049, 0.00162, 8.251883], [8.249722, 2.065633, 10.320439], [10.304445, -0.002391, 10.329981], [10.302995, 2.05775, 8.255487], [8.231268, 4.136796, 0.010731], [8.245967, 6.188373, 2.074654], [10.304825, 4.127062, 2.069648], [10.301621, 6.189458, 0.012012], [8.249127, 4.130695, 4.135021], [8.250731, 6.188074, 6.195646], [10.311356, 4.123958, 6.195177], [10.311354, 6.186353, 4.134457], [8.253188, 4.129424, 8.253588], [8.247829, 6.189613, 10.316763], [10.301857, 4.12857, 10.325541], [10.311608, 6.188022, 8.25991], [8.22758, 8.235708, 0.010343], [8.24264, 10.308412, 2.076515], [10.302292, 8.247998, 2.072061], [10.298443, 10.312053, 0.017561], [8.247216, 8.245124, 4.136507], [8.247571, 10.309009, 6.194208], [10.310595, 8.248668, 6.196561], [10.30137, 10.311971, 4.134181], [8.251441, 8.248579, 8.254373], [8.247896, 10.309613, 10.320637], [10.302663, 8.250192, 10.325771], [10.305789, 10.314792, 8.256296]]}, "relaxed_by_dft_angstrom": {"symbols": ["As", "Au", "Au", "Au", "Au", "Au", "Au", "Au", "Au", "Au", "Au", "Au", "Au", "Au", "Au", "Au", "Au", "Au", "Au", "Au", "Au", "Au", "Au", "Au", "Au", "Au", "Au", "Au", "Au", "Au", "Au", "Au", "Au", "Au", "Au", "Au", "Au", "Au", "Au", "Au", "Au", "Au", "Au", "Au", "Au", "Au", "Au", "Au", "Au", "Au", "Au", "Au", "Au", "Au", "Au", "Au", "Au", "Au", "Au", "Au", "Au", "Au", "Au", "Au", "Au", "Au", "Au", "Au", "Au", "Au", "Au", "Au", "Au", "Au", "Au", "Au", "Au", "Au", "Au", "Au", "Au", "Au", "Au", "Au", "Au", "Au", "Au", "Au", "Au", "Au", "Au", "Au", "Au", "Au", "Au", "Au", "Au", "Au", "Au", "Au", "Au", "Au", "Au", "Au", "Au", "Au", "Au", "Au"], "cell": [[12.3729, 0.0, 0.0], [0.0, 12.3729, 0.0], [0.0, 0.0, 12.3729]], "positions": [[0.140524, 0.027988, -0.047899], [-0.007544, 2.068355, 2.074828], [2.069394, 0.000591, 2.080271], [2.07374, 2.078149, 0.009289], [-0.005595, 0.001246, 4.133355], [-0.002533, 2.067742, 6.191567], [2.062258, 0.001759, 6.191417], [2.06252, 2.068075, 4.133297], [-0.004587, 0.00121, 8.244868], [-0.007261, 2.074471, 10.307748], [2.074733, 0.000417, 10.302973], [2.063571, 2.068787, 8.24936], [-0.004738, 4.134663, 0.008123], [-0.001119, 6.189323, 2.073683], [2.063364, 4.130804, 2.073973], [2.062428, 6.189253, 0.007461], [0.000483, 4.1303, 4.134787], [0.00115, 6.187568, 6.194914], [2.065337, 4.129186, 6.192331], [2.06721, 6.188911, 4.133533], [-0.000993, 4.128581, 8.252973], [-0.002912, 6.189307, 10.3141], [2.06344, 4.131786, 10.313335], [2.064834, 6.188876, 8.25217], [-0.005205, 8.245717, 0.008244], [-0.007629, 10.309571, 2.072521], [2.06319, 8.247879, 2.073555], [2.071034, 10.300029, 0.009175], [0.001506, 8.245738, 4.135923], [-0.001586, 10.308357, 6.191628], [2.06678, 8.247952, 6.1922], [2.062751, 10.308584, 4.132964], [-0.000127, 8.247652, 8.252256], [-0.00726, 10.304153, 10.31098], [2.063248, 8.246845, 10.31347], [2.063783, 10.307521, 8.24954], [4.139387, 0.001361, 0.007874], [4.130488, 2.067887, 2.073918], [6.188374, 0.002237, 2.073771], [6.189177, 2.067438, 0.007011], [4.123976, 0.002541, 4.133357], [4.126493, 2.067, 6.192102], [6.179585, 0.003571, 6.195672], [6.187586, 2.068259, 4.133063], [4.122436, 0.002221, 8.255396], [4.131584, 2.06897, 10.313159], [6.189441, 0.001826, 10.314522], [6.188017, 2.067059, 8.25261], [4.123364, 4.127101, 0.006705], [4.128239, 6.18911, 2.07045], [6.189038, 4.129218, 2.069856], [6.180039, 6.187106, 0.005074], [4.127383, 4.128737, 4.132], [4.12717, 6.188651, 6.192919], [6.186982, 4.127437, 6.192789], [6.188527, 6.189011, 4.129816], [4.125975, 4.128114, 8.253312], [4.12638, 6.188843, 10.314622], [6.187802, 4.128834, 10.314011], [6.18657, 6.18868, 8.253609], [4.12405, 8.248489, 0.006309], [4.130057, 10.309074, 2.072897], [6.188733, 8.248534, 2.069928], [6.188689, 10.308277, 0.006472], [4.128353, 8.249419, 4.131934], [4.127657, 10.311323, 6.191734], [6.187984, 8.251485, 6.192278], [6.188099, 10.311284, 4.132745], [4.126975, 8.249386, 8.252511], [4.131254, 10.307286, 10.313382], [6.187625, 8.248117, 10.313018], [6.188704, 10.31167, 8.25188], [8.251274, 0.001132, 0.008565], [8.249057, 2.065675, 2.070991], [10.306247, 0.000452, 2.070829], [10.306654, 2.064697, 0.009792], [8.238653, 0.003371, 4.138949], [8.246303, 2.068413, 6.192539], [10.302672, 0.002402, 6.191798], [10.306222, 2.065703, 4.131495], [8.24292, 0.002924, 8.251606], [8.249422, 2.065897, 10.316146], [10.306066, 0.00034, 10.316566], [10.305711, 2.065813, 8.251777], [8.242146, 4.130936, 0.005256], [8.24782, 6.189044, 2.069398], [10.307598, 4.12848, 2.069803], [10.30267, 6.189262, 0.006155], [8.248791, 4.128922, 4.130904], [8.250452, 6.189301, 6.191706], [10.309258, 4.129396, 6.19127], [10.310317, 6.189517, 4.13138], [8.248032, 4.128218, 8.252771], [8.245955, 6.188744, 10.312414], [10.305349, 4.129286, 10.315917], [10.30891, 6.189418, 8.251467], [8.239896, 8.243878, 0.004912], [8.248537, 10.311338, 2.070677], [10.307499, 8.250071, 2.069974], [10.306468, 10.311342, 0.009885], [8.248837, 8.250027, 4.131083], [8.24717, 10.311575, 6.192139], [10.309909, 8.249326, 6.191286], [10.307071, 10.311697, 4.13124], [8.248216, 8.250212, 8.252001], [8.249112, 10.310514, 10.31599], [10.305443, 8.249193, 10.315764], [10.306737, 10.311437, 8.252131]]}}, {"cell": "clean Σ9(221) tilt boundary", "k_mesh": [4, 4, 2], "energy_eV": -1263693.6479817806, "stress_GPa": [[1.8215, -0.0, -0.0], [-0.0, 0.8446, -0.0224], [-0.0, -0.0224, 0.1522]], "total_site_moment_bohr_magnetons": 0.0, "start_made_by": "relaxation in the learned potential PET-OMat", "start_angstrom": {"symbols": ["Au", "Au", "Au", "Au", "Au", "Au", "Au", "Au", "Au", "Au", "Au", "Au", "Au", "Au", "Au", "Au", "Au", "Au", "Au", "Au", "Au", "Au", "Au", "Au", "Au", "Au", "Au", "Au", "Au", "Au", "Au", "Au", "Au", "Au", "Au", "Au", "Au", "Au", "Au", "Au", "Au", "Au", "Au", "Au", "Au", "Au", "Au", "Au", "Au", "Au", "Au", "Au", "Au", "Au", "Au", "Au", "Au", "Au", "Au", "Au", "Au", "Au", "Au", "Au", "Au", "Au", "Au", "Au", "Au", "Au", "Au", "Au", "Au", "Au", "Au", "Au", "Au", "Au", "Au", "Au", "Au", "Au", "Au", "Au", "Au", "Au", "Au", "Au", "Au", "Au", "Au", "Au", "Au", "Au", "Au", "Au"], "cell": [[8.748961, -0.0, -0.0], [-0.0, 8.748961, -0.0], [-0.0, 0.874896, 22.723757]], "positions": [[0.733412, 8.960013, 17.651786], [2.191572, 2.654693, 18.190773], [0.733412, 5.008933, 18.8799], [2.191572, 7.443583, 19.701152], [0.733412, 1.157521, 20.371398], [2.191572, 3.588873, 20.951993], [0.733412, 5.997183, 21.730097], [2.191572, 8.419217, 22.417087], [0.733412, 1.274692, 0.333305], [2.191572, 3.696726, 1.020296], [0.733412, 6.105035, 1.798399], [2.191572, 8.536388, 2.378995], [0.733412, 2.250326, 3.049241], [2.191572, 4.684976, 3.870492], [0.733412, 7.039216, 4.559619], [2.191572, 0.733896, 5.098607], [2.191572, 6.579051, 16.989356], [0.733412, 2.227644, 15.759791], [2.191572, 4.598527, 15.063931], [0.733412, 7.06246, 14.569688], [2.191572, 0.665099, 13.858661], [0.733412, 3.07793, 13.030464], [2.191572, 5.591557, 12.386317], [0.733412, 8.031318, 11.790418], [2.191572, 1.662591, 10.959975], [0.733412, 4.102352, 10.364076], [2.191572, 6.615979, 9.719929], [0.733412, 9.02881, 8.891731], [2.191572, 2.631449, 8.180705], [0.733412, 5.095382, 7.686462], [2.191572, 7.466265, 6.990602], [0.733412, 3.114858, 5.761037], [3.649732, 8.960013, 17.651786], [5.107893, 2.654693, 18.190773], [3.649732, 5.008933, 18.8799], [5.107893, 7.443583, 19.701152], [3.649732, 1.157521, 20.371398], [5.107893, 3.588873, 20.951993], [3.649732, 5.997183, 21.730097], [5.107893, 8.419217, 22.417087], [3.649732, 1.274692, 0.333305], [5.107893, 3.696726, 1.020296], [3.649732, 6.105035, 1.798399], [5.107893, 8.536388, 2.378995], [3.649732, 2.250326, 3.049241], [5.107893, 4.684976, 3.870492], [3.649732, 7.039216, 4.559619], [5.107893, 0.733896, 5.098607], [5.107893, 6.579051, 16.989356], [3.649732, 2.227644, 15.759791], [5.107893, 4.598527, 15.063931], [3.649732, 7.06246, 14.569688], [5.107893, 0.665099, 13.858661], [3.649732, 3.07793, 13.030464], [5.107893, 5.591557, 12.386317], [3.649732, 8.031318, 11.790418], [5.107893, 1.662591, 10.959975], [3.649732, 4.102352, 10.364076], [5.107893, 6.615979, 9.719929], [3.649732, 9.02881, 8.891731], [5.107893, 2.631449, 8.180705], [3.649732, 5.095382, 7.686462], [5.107893, 7.466265, 6.990602], [3.649732, 3.114858, 5.761037], [6.566053, 8.960013, 17.651786], [8.024213, 2.654693, 18.190773], [6.566053, 5.008933, 18.8799], [8.024213, 7.443583, 19.701152], [6.566053, 1.157521, 20.371398], [8.024213, 3.588873, 20.951993], [6.566053, 5.997183, 21.730097], [8.024213, 8.419217, 22.417087], [6.566053, 1.274692, 0.333305], [8.024213, 3.696726, 1.020296], [6.566053, 6.105035, 1.798399], [8.024213, 8.536388, 2.378995], [6.566053, 2.250326, 3.049241], [8.024213, 4.684976, 3.870492], [6.566053, 7.039216, 4.559619], [8.024213, 0.733896, 5.098607], [8.024213, 6.579051, 16.989356], [6.566053, 2.227644, 15.759791], [8.024213, 4.598527, 15.063931], [6.566053, 7.06246, 14.569688], [8.024213, 0.665099, 13.858661], [6.566053, 3.07793, 13.030464], [8.024213, 5.591557, 12.386317], [6.566053, 8.031318, 11.790418], [8.024213, 1.662591, 10.959975], [6.566053, 4.102352, 10.364076], [8.024213, 6.615979, 9.719929], [6.566053, 9.02881, 8.891731], [8.024213, 2.631449, 8.180705], [6.566053, 5.095382, 7.686462], [8.024213, 7.466265, 6.990602], [6.566053, 3.114858, 5.761037]]}, "relaxed_by_dft_angstrom": {"symbols": ["Au", "Au", "Au", "Au", "Au", "Au", "Au", "Au", "Au", "Au", "Au", "Au", "Au", "Au", "Au", "Au", "Au", "Au", "Au", "Au", "Au", "Au", "Au", "Au", "Au", "Au", "Au", "Au", "Au", "Au", "Au", "Au", "Au", "Au", "Au", "Au", "Au", "Au", "Au", "Au", "Au", "Au", "Au", "Au", "Au", "Au", "Au", "Au", "Au", "Au", "Au", "Au", "Au", "Au", "Au", "Au", "Au", "Au", "Au", "Au", "Au", "Au", "Au", "Au", "Au", "Au", "Au", "Au", "Au", "Au", "Au", "Au", "Au", "Au", "Au", "Au", "Au", "Au", "Au", "Au", "Au", "Au", "Au", "Au", "Au", "Au", "Au", "Au", "Au", "Au", "Au", "Au", "Au", "Au", "Au", "Au"], "cell": [[8.748961, 0.0, 0.0], [0.0, 8.748961, 0.0], [0.0, 0.874896, 22.723757]], "positions": [[0.733412, 8.955521, 17.629233], [2.191572, 2.656861, 18.177018], [0.733412, 5.007063, 18.882518], [2.191572, 7.455437, 19.694462], [0.733412, 1.166417, 20.348328], [2.191572, 3.591299, 20.96301], [0.733412, 6.002419, 21.722182], [2.191572, 8.431066, 22.413244], [0.733412, 1.262843, 0.337149], [2.191572, 3.69149, 1.02821], [0.733412, 6.10261, 1.787383], [2.191572, 8.527492, 2.402065], [0.733412, 2.238472, 3.055931], [2.191572, 4.686846, 3.867875], [0.733412, 7.037048, 4.573375], [2.191572, 0.738388, 5.12116], [2.191572, 6.568374, 16.993431], [0.733412, 2.22723, 15.748321], [2.191572, 4.59751, 15.075037], [0.733412, 7.068918, 14.577137], [2.191572, 0.666951, 13.856788], [0.733412, 3.088457, 13.025806], [2.191572, 5.590352, 12.39871], [0.733412, 8.030089, 11.785881], [2.191572, 1.66382, 10.964511], [0.733412, 4.103557, 10.351683], [2.191572, 6.605452, 9.724587], [0.733412, 9.026958, 8.893605], [2.191572, 2.624991, 8.173255], [0.733412, 5.096399, 7.675355], [2.191572, 7.466679, 7.002071], [0.733412, 3.125535, 5.756962], [3.649732, 8.955521, 17.629233], [5.107893, 2.656861, 18.177018], [3.649732, 5.007063, 18.882518], [5.107893, 7.455437, 19.694462], [3.649732, 1.166417, 20.348328], [5.107893, 3.591299, 20.96301], [3.649732, 6.002419, 21.722182], [5.107893, 8.431066, 22.413244], [3.649732, 1.262843, 0.337149], [5.107893, 3.69149, 1.02821], [3.649732, 6.10261, 1.787383], [5.107893, 8.527492, 2.402065], [3.649732, 2.238472, 3.055931], [5.107893, 4.686846, 3.867875], [3.649732, 7.037048, 4.573375], [5.107893, 0.738388, 5.12116], [5.107893, 6.568374, 16.993431], [3.649732, 2.22723, 15.748321], [5.107893, 4.59751, 15.075037], [3.649732, 7.068918, 14.577137], [5.107893, 0.666951, 13.856788], [3.649732, 3.088457, 13.025806], [5.107893, 5.590352, 12.39871], [3.649732, 8.030089, 11.785881], [5.107893, 1.66382, 10.964511], [3.649732, 4.103557, 10.351683], [5.107893, 6.605452, 9.724587], [3.649732, 9.026958, 8.893605], [5.107893, 2.624991, 8.173255], [3.649732, 5.096399, 7.675355], [5.107893, 7.466679, 7.002071], [3.649732, 3.125535, 5.756962], [6.566053, 8.955521, 17.629233], [8.024213, 2.656861, 18.177018], [6.566053, 5.007063, 18.882518], [8.024213, 7.455437, 19.694462], [6.566053, 1.166417, 20.348328], [8.024213, 3.591299, 20.96301], [6.566053, 6.002419, 21.722182], [8.024213, 8.431066, 22.413244], [6.566053, 1.262843, 0.337149], [8.024213, 3.69149, 1.02821], [6.566053, 6.10261, 1.787383], [8.024213, 8.527492, 2.402065], [6.566053, 2.238472, 3.055931], [8.024213, 4.686846, 3.867875], [6.566053, 7.037048, 4.573375], [8.024213, 0.738388, 5.12116], [8.024213, 6.568374, 16.993431], [6.566053, 2.22723, 15.748321], [8.024213, 4.59751, 15.075037], [6.566053, 7.068918, 14.577137], [8.024213, 0.666951, 13.856788], [6.566053, 3.088457, 13.025806], [8.024213, 5.590352, 12.39871], [6.566053, 8.030089, 11.785881], [8.024213, 1.66382, 10.964511], [6.566053, 4.103557, 10.351683], [8.024213, 6.605452, 9.724587], [6.566053, 9.026958, 8.893605], [8.024213, 2.624991, 8.173255], [6.566053, 5.096399, 7.675355], [8.024213, 7.466679, 7.002071], [6.566053, 3.125535, 5.756962]]}}, {"cell": "Σ9(221) tilt boundary with one As", "site": "in place of one Au, 0.1 Å from site 3, with like sites only 2.92 Å apart, 10 neighbours at 2.65–3.02 Å and the next at 3.81", "energy_from_the_grain_eV": -0.296, "k_mesh": [4, 4, 2], "energy_eV": -1255394.097103316, "stress_GPa": [[1.6205, 0.0009, 0.004], [0.0009, 0.8146, 0.0683], [0.004, 0.0683, 0.1711]], "total_site_moment_bohr_magnetons": 0.0, "start_made_by": "relaxation in the learned potential PET-OMat", "start_angstrom": {"symbols": ["Au", "Au", "Au", "Au", "Au", "Au", "Au", "Au", "Au", "Au", "Au", "Au", "Au", "Au", "Au", "Au", "Au", "Au", "Au", "Au", "Au", "Au", "Au", "Au", "Au", "Au", "Au", "Au", "Au", "Au", "Au", "Au", "Au", "Au", "Au", "Au", "Au", "Au", "Au", "Au", "Au", "Au", "Au", "Au", "Au", "Au", "Au", "Au", "Au", "Au", "Au", "Au", "Au", "Au", "Au", "Au", "Au", "Au", "Au", "Au", "Au", "Au", "Au", "Au", "Au", "Au", "Au", "Au", "Au", "Au", "Au", "Au", "Au", "Au", "Au", "Au", "Au", "Au", "Au", "Au", "Au", "Au", "As", "Au", "Au", "Au", "Au", "Au", "Au", "Au", "Au", "Au", "Au", "Au", "Au", "Au"], "cell": [[8.748961, 0.0, 0.0], [0.0, 8.748961, 0.0], [0.0, 0.874896, 22.723757]], "positions": [[0.719117, 8.907773, 17.580024], [2.18515, 2.616985, 18.196553], [0.72981, 4.965251, 18.901014], [2.188666, 7.437327, 19.69582], [0.732848, 1.128693, 20.33611], [2.189955, 3.565156, 20.978398], [0.730915, 5.986294, 21.721231], [2.191433, 8.416649, 22.413258], [0.734895, 1.241698, 0.342025], [2.192257, 3.681753, 1.031958], [0.73478, 6.09923, 1.785162], [2.194507, 8.523774, 2.408991], [0.736725, 2.23748, 3.061576], [2.191979, 4.694658, 3.866165], [0.733261, 7.045122, 4.577692], [2.192651, 0.748705, 5.128293], [2.197104, 6.537332, 17.0189], [0.727556, 2.249102, 15.769533], [2.169485, 4.615287, 15.066691], [0.755382, 7.188737, 14.633274], [2.203065, 0.71577, 13.855585], [0.760543, 3.089709, 13.003794], [2.197107, 5.63625, 12.412456], [0.733097, 8.059724, 11.80121], [2.196879, 1.687981, 10.938551], [0.73407, 4.142952, 10.360016], [2.19181, 6.629216, 9.734299], [0.73081, 9.035906, 8.890999], [2.194051, 2.637532, 8.169532], [0.735078, 5.108046, 7.681091], [2.192712, 7.471371, 7.005277], [0.732617, 3.139305, 5.758489], [3.64401, 8.938892, 17.60844], [5.105886, 2.616008, 18.197164], [3.646043, 4.974333, 18.89956], [5.107102, 7.43877, 19.69369], [3.648701, 1.141075, 20.347347], [5.108598, 3.564811, 20.978973], [3.650447, 5.986397, 21.726353], [5.110295, 8.416501, 22.413423], [3.651377, 1.2476, 0.344341], [5.111746, 3.682436, 1.032049], [3.651896, 6.099517, 1.786528], [5.11089, 8.523288, 2.409094], [3.653558, 2.239772, 3.061647], [5.110071, 4.694329, 3.866265], [3.651554, 7.044815, 4.577667], [5.108564, 0.748317, 5.128265], [5.094721, 6.537546, 17.0182], [3.648833, 2.256096, 15.766863], [5.091388, 4.620345, 15.066458], [3.646208, 7.109449, 14.602544], [5.100294, 0.71934, 13.856896], [3.652879, 3.11594, 13.017041], [5.108934, 5.634222, 12.417227], [3.653475, 8.066152, 11.792752], [5.111116, 1.688255, 10.943928], [3.653366, 4.138231, 10.361025], [5.115614, 6.627652, 9.736172], [3.6529, 9.037141, 8.886508], [5.110268, 2.639481, 8.173603], [3.653022, 5.108791, 7.684961], [5.11274, 7.471969, 7.006359], [3.650738, 3.143187, 5.758], [6.570493, 8.914617, 17.571438], [8.020596, 2.592563, 18.213146], [6.561318, 4.963929, 18.900397], [8.021348, 7.424424, 19.66409], [6.564155, 1.127121, 20.334918], [8.02279, 3.55713, 20.98328], [6.569323, 5.986671, 21.719978], [8.025121, 8.413838, 22.404145], [6.567566, 1.241224, 0.342352], [8.02613, 3.67951, 1.031145], [6.569986, 6.099395, 1.784972], [8.027229, 8.523238, 2.409355], [6.569944, 2.237674, 3.062417], [8.025541, 4.692396, 3.864878], [6.569027, 7.044219, 4.57803], [8.024853, 0.745163, 5.133514], [8.015213, 6.462965, 16.9802], [6.568459, 2.279297, 15.767883], [8.089709, 4.69355, 15.006712], [6.534554, 7.169353, 14.629034], [8.017925, 0.726391, 13.85313], [6.547514, 3.106957, 13.021812], [8.028679, 5.605724, 12.507819], [6.571588, 8.057063, 11.802958], [8.024422, 1.690882, 10.956676], [6.572332, 4.14185, 10.367041], [8.027842, 6.606508, 9.780753], [6.573601, 9.036042, 8.891917], [8.026847, 2.6384, 8.177496], [6.571313, 5.10705, 7.684711], [8.026341, 7.465884, 7.018164], [6.567315, 3.139227, 5.759958]]}, "relaxed_by_dft_angstrom": {"symbols": ["Au", "Au", "Au", "Au", "Au", "Au", "Au", "Au", "Au", "Au", "Au", "Au", "Au", "Au", "Au", "Au", "Au", "Au", "Au", "Au", "Au", "Au", "Au", "Au", "Au", "Au", "Au", "Au", "Au", "Au", "Au", "Au", "Au", "Au", "Au", "Au", "Au", "Au", "Au", "Au", "Au", "Au", "Au", "Au", "Au", "Au", "Au", "Au", "Au", "Au", "Au", "Au", "Au", "Au", "Au", "Au", "Au", "Au", "Au", "Au", "Au", "Au", "Au", "Au", "Au", "Au", "Au", "Au", "Au", "Au", "Au", "Au", "Au", "Au", "Au", "Au", "Au", "Au", "Au", "Au", "Au", "Au", "As", "Au", "Au", "Au", "Au", "Au", "Au", "Au", "Au", "Au", "Au", "Au", "Au", "Au"], "cell": [[8.748961, 0.0, 0.0], [0.0, 8.748961, 0.0], [0.0, 0.874896, 22.723757]], "positions": [[0.720944, 8.911899, 17.600378], [2.191363, 2.60824, 18.213044], [0.730365, 4.968705, 18.883334], [2.189692, 7.429747, 19.692296], [0.732159, 1.126013, 20.349506], [2.189472, 3.568237, 20.974917], [0.73167, 5.984313, 21.720838], [2.191648, 8.410021, 22.416642], [0.734938, 1.249254, 0.339888], [2.192516, 3.686929, 1.032044], [0.73417, 6.10095, 1.789446], [2.193364, 8.525643, 2.402685], [0.734915, 2.23989, 3.059468], [2.193095, 4.690652, 3.872575], [0.733632, 7.040984, 4.577301], [2.192675, 0.741099, 5.123641], [2.198412, 6.536621, 17.005698], [0.733516, 2.242815, 15.779434], [2.169442, 4.616277, 15.049825], [0.762748, 7.190844, 14.614888], [2.203734, 0.722946, 13.85044], [0.757165, 3.098686, 13.016371], [2.19992, 5.642488, 12.399078], [0.728581, 8.061912, 11.798479], [2.194445, 1.694388, 10.944984], [0.732081, 4.140078, 10.365602], [2.191657, 6.627687, 9.728226], [0.729621, 9.034241, 8.899333], [2.193399, 2.634, 8.170481], [0.733782, 5.103722, 7.683777], [2.192588, 7.476153, 7.006499], [0.732615, 3.131131, 5.759525], [3.647052, 8.933771, 17.617273], [5.102753, 2.607204, 18.213907], [3.64824, 4.973903, 18.893715], [5.107289, 7.431793, 19.690203], [3.648359, 1.131211, 20.362972], [5.108174, 3.567796, 20.975859], [3.650037, 5.984621, 21.726421], [5.108423, 8.410169, 22.416888], [3.650481, 1.253297, 0.34424], [5.109217, 3.686709, 1.032938], [3.651391, 6.100023, 1.7974], [5.109512, 8.526163, 2.403284], [3.651426, 2.237879, 3.061377], [5.111014, 4.691084, 3.872973], [3.65228, 7.039239, 4.581135], [5.111402, 0.741009, 5.125344], [5.099054, 6.535, 17.0045], [3.647776, 2.255024, 15.777094], [5.078118, 4.619983, 15.049746], [3.646874, 7.119065, 14.593098], [5.10099, 0.726045, 13.853143], [3.652316, 3.117721, 13.016259], [5.105762, 5.640516, 12.404656], [3.653175, 8.07326, 11.783799], [5.114894, 1.69493, 10.949128], [3.653787, 4.138794, 10.357371], [5.113658, 6.626081, 9.730226], [3.653096, 9.038097, 8.895306], [5.111416, 2.635408, 8.172936], [3.652133, 5.105016, 7.678587], [5.112257, 7.475173, 7.007418], [3.652695, 3.126597, 5.759771], [6.571016, 8.919255, 17.590338], [8.021797, 2.599817, 18.212738], [6.564616, 4.966931, 18.884303], [8.021703, 7.414735, 19.665563], [6.564526, 1.12518, 20.348231], [8.023421, 3.563525, 20.973993], [6.566613, 5.98463, 21.720064], [8.024221, 8.408462, 22.404053], [6.56595, 1.248978, 0.339686], [8.024896, 3.684662, 1.026573], [6.568386, 6.101008, 1.789312], [8.025982, 8.52802, 2.398533], [6.568074, 2.239638, 3.060233], [8.026279, 4.689518, 3.864328], [6.570338, 7.041505, 4.577004], [8.026515, 0.737027, 5.12737], [8.016115, 6.493102, 16.960018], [6.561795, 2.277474, 15.777854], [8.097418, 4.682241, 15.023176], [6.527511, 7.167519, 14.609955], [8.016326, 0.730141, 13.859231], [6.548955, 3.11694, 13.035331], [8.027339, 5.611557, 12.515213], [6.574496, 8.060348, 11.799139], [8.02517, 1.699933, 10.964493], [6.573786, 4.138433, 10.371819], [8.026821, 6.603861, 9.780413], [6.57515, 9.033914, 8.899604], [8.026967, 2.633884, 8.176542], [6.571287, 5.103007, 7.686732], [8.026471, 7.465676, 7.015726], [6.57131, 3.131607, 5.760452]]}}, {"cell": "Σ9(221) tilt boundary with one As", "site": "in place of one Au, 0.1 Å from site 1, with like sites only 2.92 Å apart, 10 neighbours at 2.66–2.95 Å and the next at 4.02", "energy_from_the_grain_eV": -0.208, "k_mesh": [4, 4, 2], "energy_eV": -1255394.0089728634, "stress_GPa": [[1.6565, -0.0, -0.0], [-0.0, 0.9034, 0.0537], [-0.0, 0.0537, 0.173]], "total_site_moment_bohr_magnetons": 0.0, "start_made_by": "relaxation in the learned potential PET-OMat", "start_angstrom": {"symbols": ["Au", "Au", "Au", "Au", "Au", "Au", "Au", "Au", "Au", "Au", "Au", "Au", "Au", "Au", "Au", "Au", "As", "Au", "Au", "Au", "Au", "Au", "Au", "Au", "Au", "Au", "Au", "Au", "Au", "Au", "Au", "Au", "Au", "Au", "Au", "Au", "Au", "Au", "Au", "Au", "Au", "Au", "Au", "Au", "Au", "Au", "Au", "Au", "Au", "Au", "Au", "Au", "Au", "Au", "Au", "Au", "Au", "Au", "Au", "Au", "Au", "Au", "Au", "Au", "Au", "Au", "Au", "Au", "Au", "Au", "Au", "Au", "Au", "Au", "Au", "Au", "Au", "Au", "Au", "Au", "Au", "Au", "Au", "Au", "Au", "Au", "Au", "Au", "Au", "Au", "Au", "Au", "Au", "Au", "Au", "Au"], "cell": [[8.748961, 0.0, 0.0], [0.0, 8.748961, 0.0], [0.0, 0.874896, 22.723757]], "positions": [[0.749301, 8.879592, 17.547219], [2.192516, 2.582844, 18.204118], [0.737484, 4.974577, 18.880054], [2.192516, 7.466883, 19.755734], [0.7295, 1.148873, 20.3294], [2.192516, 3.574485, 20.982123], [0.729888, 5.990755, 21.736229], [2.192516, 8.441499, 22.437865], [0.731609, 1.25946, 0.342413], [2.192516, 3.690201, 1.040183], [0.732554, 6.105549, 1.793519], [2.192516, 8.534704, 2.417783], [0.733007, 2.246488, 3.064892], [2.192516, 4.697052, 3.873576], [0.734643, 7.046872, 4.581285], [2.192516, 0.753186, 5.129884], [2.192516, 6.520975, 17.110647], [0.742387, 2.257502, 15.759836], [2.192516, 4.67503, 15.13692], [0.720212, 7.109962, 14.586294], [2.192516, 0.693887, 13.860016], [0.745339, 3.125425, 13.04186], [2.192516, 5.621726, 12.423667], [0.735702, 8.055764, 11.787352], [2.192516, 1.692038, 10.974303], [0.736787, 4.128678, 10.362845], [2.192516, 6.622801, 9.734649], [0.735714, 9.046335, 8.898814], [2.192516, 2.644698, 8.181885], [0.734296, 5.113104, 7.682929], [2.192516, 7.482516, 7.010136], [0.733783, 3.141501, 5.764715], [3.635732, 8.879592, 17.547219], [5.09608, 2.596911, 18.186141], [3.647549, 4.974577, 18.880054], [5.106918, 7.434137, 19.69079], [3.655533, 1.148873, 20.3294], [5.105077, 3.574877, 20.963273], [3.655144, 5.990755, 21.736229], [5.106398, 8.42727, 22.408092], [3.653424, 1.25946, 0.342413], [5.111785, 3.686779, 1.034419], [3.652478, 6.105549, 1.793519], [5.109562, 8.530527, 2.40377], [3.652025, 2.246488, 3.064892], [5.110851, 4.697932, 3.871537], [3.65039, 7.046872, 4.581285], [5.108808, 0.751462, 5.123607], [5.134869, 6.52745, 16.994829], [3.642645, 2.257502, 15.759836], [5.114229, 4.601031, 15.056589], [3.66482, 7.109962, 14.586294], [5.105999, 0.698688, 13.858571], [3.639694, 3.125425, 13.04186], [5.108616, 5.614287, 12.399769], [3.649331, 8.055764, 11.787352], [5.105274, 1.686797, 10.967482], [3.648246, 4.128678, 10.362845], [5.108941, 6.626072, 9.728793], [3.649319, 9.046335, 8.898814], [5.108861, 2.642624, 8.179823], [3.650737, 5.113104, 7.682929], [5.109198, 7.482212, 7.006346], [3.65125, 3.141501, 5.764715], [6.566997, 8.927727, 17.613866], [8.037914, 2.596911, 18.186141], [6.566997, 4.956928, 18.883426], [8.027076, 7.434137, 19.69079], [6.566997, 1.14266, 20.338967], [8.028917, 3.574877, 20.963273], [6.566997, 5.988674, 21.719531], [8.027595, 8.42727, 22.408092], [6.566997, 1.255462, 0.332189], [8.022209, 3.686779, 1.034419], [6.566997, 6.10603, 1.78203], [8.024432, 8.530527, 2.40377], [6.566997, 2.242855, 3.060262], [8.023142, 4.697932, 3.871537], [6.566997, 7.050279, 4.574035], [8.025186, 0.751462, 5.123607], [7.999125, 6.52745, 16.994829], [6.566997, 2.232886, 15.762172], [8.019764, 4.601031, 15.056589], [6.566997, 7.091099, 14.573672], [8.027994, 0.698688, 13.858571], [6.566997, 3.096261, 13.021032], [8.025378, 5.614287, 12.399769], [6.566997, 8.055113, 11.790839], [8.02872, 1.686797, 10.967482], [6.566997, 4.124169, 10.355621], [8.025053, 6.626072, 9.728793], [6.566997, 9.045229, 8.896609], [8.025133, 2.642624, 8.179823], [6.566997, 5.112841, 7.679934], [8.024796, 7.482212, 7.006346], [6.566997, 3.139961, 5.76298]]}, "relaxed_by_dft_angstrom": {"symbols": ["Au", "Au", "Au", "Au", "Au", "Au", "Au", "Au", "Au", "Au", "Au", "Au", "Au", "Au", "Au", "Au", "As", "Au", "Au", "Au", "Au", "Au", "Au", "Au", "Au", "Au", "Au", "Au", "Au", "Au", "Au", "Au", "Au", "Au", "Au", "Au", "Au", "Au", "Au", "Au", "Au", "Au", "Au", "Au", "Au", "Au", "Au", "Au", "Au", "Au", "Au", "Au", "Au", "Au", "Au", "Au", "Au", "Au", "Au", "Au", "Au", "Au", "Au", "Au", "Au", "Au", "Au", "Au", "Au", "Au", "Au", "Au", "Au", "Au", "Au", "Au", "Au", "Au", "Au", "Au", "Au", "Au", "Au", "Au", "Au", "Au", "Au", "Au", "Au", "Au", "Au", "Au", "Au", "Au", "Au", "Au"], "cell": [[8.748961, 0.0, 0.0], [0.0, 8.748961, 0.0], [0.0, 0.874896, 22.723757]], "positions": [[0.749483, 8.886384, 17.565836], [2.192516, 2.588844, 18.214033], [0.741924, 4.982466, 18.86272], [2.192516, 7.447825, 19.723544], [0.729727, 1.136119, 20.340137], [2.192516, 3.567877, 20.972109], [0.734688, 5.985545, 21.726249], [2.192516, 8.423817, 22.424011], [0.733, 1.259303, 0.340627], [2.192516, 3.692291, 1.0338], [0.733611, 6.107452, 1.794776], [2.192516, 8.536586, 2.404349], [0.734029, 2.248718, 3.059354], [2.192516, 4.698574, 3.873646], [0.734109, 7.047016, 4.576454], [2.192516, 0.749624, 5.12005], [2.192516, 6.518049, 17.045805], [0.738391, 2.261529, 15.774378], [2.192516, 4.670279, 15.128823], [0.711104, 7.108626, 14.581026], [2.192516, 0.688098, 13.881982], [0.746688, 3.119927, 13.046115], [2.192516, 5.616341, 12.414588], [0.739282, 8.056478, 11.797411], [2.192516, 1.690785, 10.97497], [0.736095, 4.125878, 10.360435], [2.192516, 6.622884, 9.731293], [0.735723, 9.042274, 8.902845], [2.192516, 2.637478, 8.174771], [0.733651, 5.110269, 7.681224], [2.192516, 7.480679, 7.004645], [0.732172, 3.136118, 5.761982], [3.635549, 8.886384, 17.565836], [5.097769, 2.602677, 18.207355], [3.643109, 4.982466, 18.86272], [5.110868, 7.427067, 19.693167], [3.655306, 1.136119, 20.340137], [5.098948, 3.577563, 20.964977], [3.650344, 5.985545, 21.726249], [5.105555, 8.418049, 22.413046], [3.652033, 1.259303, 0.340627], [5.108883, 3.693809, 1.030902], [3.651422, 6.107452, 1.794776], [5.111489, 8.534259, 2.398134], [3.651004, 2.248718, 3.059354], [5.109892, 4.694981, 3.870558], [3.650924, 7.047016, 4.576454], [5.10732, 0.74632, 5.116196], [5.143398, 6.542583, 16.993694], [3.646642, 2.261529, 15.774378], [5.111264, 4.606612, 15.056313], [3.673929, 7.108626, 14.581026], [5.106365, 0.705154, 13.864372], [3.638345, 3.119927, 13.046115], [5.10881, 5.617206, 12.394466], [3.645751, 8.056478, 11.797411], [5.103757, 1.689019, 10.970753], [3.648938, 4.125878, 10.360435], [5.107637, 6.628645, 9.726971], [3.649309, 9.042274, 8.902845], [5.109251, 2.640204, 8.180779], [3.651382, 5.110269, 7.681224], [5.108463, 7.484454, 7.004636], [3.65286, 3.136118, 5.761982], [6.566997, 8.946607, 17.640944], [8.036225, 2.602677, 18.207355], [6.566997, 4.958973, 18.894055], [8.023126, 7.427067, 19.693167], [6.566997, 1.140424, 20.368359], [8.035046, 3.577563, 20.964977], [6.566997, 5.988311, 21.725943], [8.028439, 8.418049, 22.413046], [6.566997, 1.263232, 0.337076], [8.025111, 3.693809, 1.030902], [6.566997, 6.108691, 1.79044], [8.022504, 8.534259, 2.398134], [6.566997, 2.245558, 3.056775], [8.024102, 4.694981, 3.870558], [6.566997, 7.043398, 4.579732], [8.026674, 0.74632, 5.116196], [7.990596, 6.542583, 16.993694], [6.566997, 2.242016, 15.774118], [8.022729, 4.606612, 15.056313], [6.566997, 7.093736, 14.563591], [8.027629, 0.705154, 13.864372], [6.566997, 3.099226, 13.027231], [8.025183, 5.617206, 12.394466], [6.566997, 8.062416, 11.790119], [8.030237, 1.689019, 10.970753], [6.566997, 4.127361, 10.357353], [8.026356, 6.628645, 9.726971], [6.566997, 9.044293, 8.90314], [8.024743, 2.640204, 8.180779], [6.566997, 5.110808, 7.678845], [8.025531, 7.484454, 7.004636], [6.566997, 3.131196, 5.761709]]}}, {"cell": "Σ9(221) tilt boundary with one As", "site": "in place of one Au, 0.3 Å from site 10, with like sites only 2.92 Å apart, 12 neighbours at 2.64–3.33 Å and the next at 3.91", "energy_from_the_grain_eV": -0.121, "k_mesh": [4, 4, 2], "energy_eV": -1255393.9192655503, "stress_GPa": [[1.5078, -0.0, -0.0], [-0.0, 0.7288, 0.1204], [-0.0, 0.1204, -0.1042]], "total_site_moment_bohr_magnetons": 0.0, "start_made_by": "relaxation in the learned potential PET-OMat", "start_angstrom": {"symbols": ["Au", "Au", "Au", "Au", "Au", "Au", "Au", "Au", "Au", "Au", "Au", "Au", "Au", "Au", "Au", "Au", "Au", "Au", "Au", "Au", "Au", "Au", "Au", "Au", "Au", "Au", "Au", "Au", "Au", "Au", "Au", "Au", "Au", "Au", "Au", "Au", "Au", "Au", "Au", "Au", "Au", "Au", "Au", "Au", "Au", "Au", "Au", "Au", "Au", "Au", "Au", "Au", "Au", "Au", "Au", "Au", "Au", "Au", "Au", "Au", "Au", "Au", "Au", "Au", "Au", "Au", "Au", "Au", "Au", "Au", "Au", "Au", "Au", "Au", "Au", "Au", "Au", "Au", "Au", "Au", "Au", "Au", "Au", "Au", "Au", "Au", "As", "Au", "Au", "Au", "Au", "Au", "Au", "Au", "Au", "Au"], "cell": [[8.748961, 0.0, 0.0], [0.0, 8.748961, 0.0], [0.0, 0.874896, 22.723757]], "positions": [[0.733155, 8.916782, 17.602284], [2.192677, 2.615836, 18.201974], [0.734425, 4.96708, 18.913311], [2.190937, 7.440812, 19.701245], [0.734564, 1.140248, 20.344242], [2.190967, 3.569308, 20.988083], [0.734329, 5.995629, 21.728553], [2.192486, 8.430636, 22.416829], [0.734832, 1.259976, 0.345058], [2.193882, 3.700495, 1.036943], [0.734932, 6.116938, 1.784352], [2.193559, 8.545698, 2.408668], [0.736944, 2.264981, 3.058676], [2.193324, 4.717963, 3.87142], [0.73497, 7.072282, 4.565824], [2.193399, 0.774189, 5.126578], [2.204276, 6.511036, 17.034149], [0.728252, 2.25368, 15.780345], [2.177039, 4.59993, 15.062008], [0.743355, 7.122497, 14.669569], [2.206285, 0.665928, 13.893575], [0.744013, 3.039726, 13.039558], [2.187641, 5.588634, 12.40829], [0.735998, 8.018274, 11.844806], [2.196567, 1.641538, 10.975046], [0.756923, 4.073633, 10.335117], [2.19719, 6.640445, 9.731382], [0.740461, 9.070824, 8.874521], [2.192197, 2.669954, 8.182151], [0.735384, 5.139215, 7.66189], [2.19288, 7.498593, 6.999829], [0.735573, 3.160895, 5.756438], [3.650676, 8.92448, 17.612685], [5.108676, 2.615836, 18.201974], [3.650676, 4.968289, 18.924471], [5.110416, 7.440812, 19.701245], [3.650676, 1.1453, 20.347993], [5.110386, 3.569308, 20.988083], [3.650676, 5.998578, 21.731513], [5.108867, 8.430636, 22.416829], [3.650676, 1.261468, 0.346666], [5.107471, 3.700495, 1.036943], [3.650676, 6.118872, 1.789899], [5.107794, 8.545698, 2.408668], [3.650676, 2.262712, 3.064614], [5.108029, 4.717963, 3.87142], [3.650676, 7.069785, 4.574956], [5.107953, 0.774189, 5.126578], [5.097076, 6.511036, 17.034149], [3.650676, 2.245626, 15.772198], [5.124314, 4.59993, 15.062008], [3.650676, 7.05159, 14.600432], [5.095068, 0.665928, 13.893575], [3.650676, 3.085335, 13.031665], [5.113712, 5.588634, 12.40829], [3.650676, 8.02701, 11.811432], [5.104786, 1.641538, 10.975046], [3.650676, 4.109162, 10.360271], [5.104163, 6.640445, 9.731382], [3.650676, 9.059512, 8.884345], [5.109156, 2.669954, 8.182151], [3.650676, 5.133493, 7.691636], [5.108472, 7.498593, 6.999829], [3.650676, 3.16236, 5.765996], [6.568198, 8.916782, 17.602284], [8.025157, 2.608037, 18.210044], [6.566928, 4.96708, 18.913311], [8.025157, 7.433936, 19.690136], [6.566789, 1.140248, 20.344242], [8.025157, 3.56807, 20.987112], [6.567024, 5.995629, 21.728553], [8.025157, 8.427182, 22.409516], [6.566521, 1.259976, 0.345058], [8.025157, 3.698973, 1.035239], [6.566421, 6.116938, 1.784352], [8.025157, 8.543748, 2.399588], [6.564409, 2.264981, 3.058676], [8.025157, 4.718812, 3.8674], [6.566383, 7.072282, 4.565824], [8.025157, 0.778969, 5.107875], [8.025157, 6.491698, 17.021382], [6.573101, 2.25368, 15.780345], [8.025157, 4.63342, 14.987241], [6.557998, 7.122497, 14.669569], [8.025157, 0.667603, 13.901982], [6.557339, 3.039726, 13.039558], [8.025157, 5.551385, 12.069155], [6.565355, 8.018274, 11.844806], [8.025157, 1.634873, 10.975479], [6.54443, 4.073633, 10.335117], [8.025157, 6.682252, 9.682319], [6.560892, 9.070824, 8.874521], [8.025157, 2.659424, 8.161515], [6.565969, 5.139215, 7.66189], [8.025157, 7.512421, 6.985442], [6.56578, 3.160895, 5.756438]]}, "relaxed_by_dft_angstrom": {"symbols": ["Au", "Au", "Au", "Au", "Au", "Au", "Au", "Au", "Au", "Au", "Au", "Au", "Au", "Au", "Au", "Au", "Au", "Au", "Au", "Au", "Au", "Au", "Au", "Au", "Au", "Au", "Au", "Au", "Au", "Au", "Au", "Au", "Au", "Au", "Au", "Au", "Au", "Au", "Au", "Au", "Au", "Au", "Au", "Au", "Au", "Au", "Au", "Au", "Au", "Au", "Au", "Au", "Au", "Au", "Au", "Au", "Au", "Au", "Au", "Au", "Au", "Au", "Au", "Au", "Au", "Au", "Au", "Au", "Au", "Au", "Au", "Au", "Au", "Au", "Au", "Au", "Au", "Au", "Au", "Au", "Au", "Au", "Au", "Au", "Au", "Au", "As", "Au", "Au", "Au", "Au", "Au", "Au", "Au", "Au", "Au"], "cell": [[8.748961, 0.0, 0.0], [0.0, 8.748961, 0.0], [0.0, 0.874896, 22.723757]], "positions": [[0.735195, 8.923901, 17.605733], [2.193709, 2.617403, 18.198976], [0.733408, 4.970943, 18.908468], [2.191121, 7.441291, 19.69529], [0.735874, 1.140628, 20.354032], [2.191904, 3.570645, 20.983132], [0.735473, 5.995203, 21.727962], [2.193931, 8.425604, 22.41703], [0.735762, 1.264533, 0.349584], [2.194463, 3.701513, 1.03494], [0.734668, 6.115912, 1.787328], [2.194878, 8.544228, 2.403592], [0.736314, 2.262742, 3.062767], [2.191696, 4.71135, 3.874116], [0.733923, 7.067386, 4.564922], [2.191395, 0.766375, 5.125385], [2.203427, 6.51455, 17.024349], [0.724403, 2.257226, 15.778863], [2.175669, 4.602148, 15.052303], [0.743467, 7.118126, 14.659676], [2.203832, 0.668186, 13.889888], [0.742064, 3.048224, 13.039715], [2.196493, 5.594665, 12.400666], [0.738321, 8.021976, 11.839436], [2.194235, 1.646393, 10.971874], [0.74917, 4.085272, 10.360496], [2.202429, 6.642518, 9.726948], [0.739801, 9.061654, 8.87838], [2.192974, 2.665303, 8.18602], [0.733305, 5.126002, 7.686428], [2.190832, 7.489646, 6.996011], [0.735161, 3.156725, 5.762881], [3.650676, 8.926565, 17.606181], [5.107644, 2.617403, 18.198976], [3.650676, 4.968178, 18.913023], [5.110232, 7.441291, 19.69529], [3.650676, 1.143156, 20.350053], [5.109449, 3.570645, 20.983132], [3.650676, 5.996646, 21.725771], [5.107422, 8.425604, 22.41703], [3.650676, 1.264749, 0.343914], [5.10689, 3.701513, 1.03494], [3.650676, 6.113656, 1.793992], [5.106475, 8.544228, 2.403592], [3.650676, 2.257483, 3.06429], [5.109657, 4.71135, 3.874116], [3.650676, 7.063178, 4.573524], [5.109958, 0.766375, 5.125385], [5.097926, 6.51455, 17.024349], [3.650676, 2.248096, 15.766274], [5.125683, 4.602148, 15.052303], [3.650676, 7.055774, 14.593917], [5.097521, 0.668186, 13.889888], [3.650676, 3.085763, 13.026731], [5.10486, 5.594665, 12.400666], [3.650676, 8.035656, 11.805825], [5.107118, 1.646393, 10.971874], [3.650676, 4.11106, 10.358346], [5.098924, 6.642518, 9.726948], [3.650676, 9.058264, 8.876193], [5.108379, 2.665303, 8.18602], [3.650676, 5.128077, 7.68755], [5.110521, 7.489646, 6.996011], [3.650676, 3.150492, 5.765386], [6.566158, 8.923901, 17.605733], [8.025157, 2.608953, 18.21592], [6.567945, 4.970943, 18.908468], [8.025157, 7.434869, 19.69061], [6.565479, 1.140628, 20.354032], [8.025157, 3.570666, 20.987415], [6.565879, 5.995203, 21.727962], [8.025157, 8.424836, 22.41071], [6.56559, 1.264533, 0.349584], [8.025157, 3.702613, 1.035899], [6.566685, 6.115912, 1.787328], [8.025157, 8.544617, 2.397798], [6.565039, 2.262742, 3.062767], [8.025157, 4.712728, 3.870339], [6.56743, 7.067386, 4.564922], [8.025157, 0.770376, 5.115221], [8.025157, 6.506518, 17.017177], [6.57695, 2.257226, 15.778863], [8.025157, 4.638719, 14.986194], [6.557886, 7.118126, 14.659676], [8.025157, 0.670634, 13.896157], [6.559289, 3.048224, 13.039715], [8.025157, 5.58694, 12.096883], [6.563032, 8.021976, 11.839436], [8.025157, 1.636989, 10.972847], [6.552183, 4.085272, 10.360496], [8.025157, 6.677363, 9.692865], [6.561551, 9.061654, 8.87838], [8.025157, 2.65292, 8.168212], [6.568048, 5.126002, 7.686428], [8.025157, 7.498614, 6.988027], [6.566192, 3.156725, 5.762881]]}}, {"cell": "Σ9(221) tilt boundary with one As", "site": "interstitial, with like sites only 2.91 Å apart, 8 neighbours at 2.50–2.75 Å and the next at 3.61", "energy_from_the_grain_eV": -0.086, "k_mesh": [4, 4, 2], "energy_eV": -1268557.2861061224, "stress_GPa": [[0.3858, -0.0, -0.0], [-0.0, -0.6491, -0.0367], [-0.0, -0.0367, -1.4961]], "total_site_moment_bohr_magnetons": 0.0, "start_made_by": "relaxation in the learned potential PET-OMat", "start_angstrom": {"symbols": ["Au", "Au", "Au", "Au", "Au", "Au", "Au", "Au", "Au", "Au", "Au", "Au", "Au", "Au", "Au", "Au", "Au", "Au", "Au", "Au", "Au", "Au", "Au", "Au", "Au", "Au", "Au", "Au", "Au", "Au", "Au", "Au", "Au", "Au", "Au", "Au", "Au", "Au", "Au", "Au", "Au", "Au", "Au", "Au", "Au", "Au", "Au", "Au", "Au", "Au", "Au", "Au", "Au", "Au", "Au", "Au", "Au", "Au", "Au", "Au", "Au", "Au", "Au", "Au", "Au", "Au", "Au", "Au", "Au", "Au", "Au", "Au", "Au", "Au", "Au", "Au", "Au", "Au", "Au", "Au", "Au", "Au", "Au", "Au", "Au", "Au", "Au", "Au", "Au", "Au", "Au", "Au", "Au", "Au", "Au", "Au", "As"], "cell": [[8.748961, 0.0, 0.0], [0.0, 8.748961, 0.0], [0.0, 0.874896, 22.723757]], "positions": [[0.733886, 8.954571, 17.62502], [2.189909, 2.652589, 18.189999], [0.733886, 5.003843, 18.884803], [2.183169, 7.462887, 19.680221], [0.733886, 1.187207, 20.338573], [2.188797, 3.598606, 20.965229], [0.733886, 6.01173, 21.715674], [2.177201, 8.455853, 22.379018], [0.733886, 1.271649, 0.351995], [2.193847, 3.693702, 1.0075], [0.733886, 6.129372, 1.763687], [2.173543, 8.541902, 2.409677], [0.733886, 2.261675, 3.069966], [2.190888, 4.699983, 3.806129], [0.733886, 7.031534, 4.608236], [2.161992, 0.773314, 5.171573], [2.188194, 6.567912, 17.002913], [0.733886, 2.23268, 15.770267], [2.190776, 4.592249, 15.108635], [0.733886, 7.063591, 14.600588], [2.190817, 0.66252, 13.901576], [0.733886, 3.089257, 13.060957], [2.189457, 5.587343, 12.442074], [0.733886, 8.034261, 11.837954], [2.180865, 1.664785, 11.021461], [0.733886, 4.103719, 10.388346], [2.182339, 6.625546, 9.7923], [0.733886, 9.014148, 8.937515], [2.165594, 2.60202, 8.204386], [0.733886, 5.123624, 7.723795], [2.19803, 7.490872, 7.02664], [0.733886, 3.203459, 5.763467], [3.648771, 8.947553, 17.616912], [5.108367, 2.6525, 18.179573], [3.645174, 5.002331, 18.862822], [5.108367, 7.457838, 19.668555], [3.645284, 1.170016, 20.31601], [5.108367, 3.587012, 20.920342], [3.637222, 6.011591, 21.665742], [5.108367, 8.438157, 22.353512], [3.636063, 1.238226, 0.300424], [5.108367, 3.631051, 0.874493], [3.615699, 6.13982, 1.676218], [5.108367, 8.518479, 2.348378], [3.611773, 2.184679, 3.021016], [5.108367, 4.551236, 3.444737], [3.587674, 7.132559, 4.482069], [5.108367, 0.782829, 5.063424], [5.108367, 6.568315, 16.997542], [3.647833, 2.230411, 15.772337], [5.108367, 4.591489, 15.108824], [3.647762, 7.060553, 14.598288], [5.108367, 0.658574, 13.909797], [3.64794, 3.085848, 13.076052], [5.108367, 5.593033, 12.444107], [3.651653, 8.032215, 11.836409], [5.108367, 1.660811, 11.04283], [3.650169, 4.080898, 10.430212], [5.108367, 6.614151, 9.774734], [3.622099, 9.051298, 8.992056], [5.108367, 2.596538, 8.225244], [3.55542, 5.086975, 7.846972], [5.108367, 7.706041, 7.105819], [3.59573, 3.087466, 5.771953], [6.567962, 8.947553, 17.616912], [8.026824, 2.652589, 18.189999], [6.571559, 5.002331, 18.862822], [8.033564, 7.462887, 19.680221], [6.571449, 1.170016, 20.31601], [8.027936, 3.598606, 20.965229], [6.579511, 6.011591, 21.665742], [8.039532, 8.455853, 22.379018], [6.58067, 1.238226, 0.300424], [8.022886, 3.693702, 1.0075], [6.601035, 6.13982, 1.676218], [8.04319, 8.541902, 2.409677], [6.60496, 2.184679, 3.021016], [8.025845, 4.699983, 3.806129], [6.629059, 7.132559, 4.482069], [8.054741, 0.773314, 5.171573], [8.028539, 6.567912, 17.002913], [6.5689, 2.230411, 15.772337], [8.025958, 4.592249, 15.108635], [6.568971, 7.060553, 14.598288], [8.025916, 0.66252, 13.901576], [6.568793, 3.085848, 13.076052], [8.027276, 5.587343, 12.442074], [6.56508, 8.032215, 11.836409], [8.035868, 1.664785, 11.021461], [6.566564, 4.080898, 10.430212], [8.034394, 6.625546, 9.7923], [6.594634, 9.051298, 8.992056], [8.051139, 2.60202, 8.204386], [6.661313, 5.086975, 7.846972], [8.018703, 7.490872, 7.02664], [6.621003, 3.087466, 5.771953], [5.108367, 5.370493, 5.825821]]}, "relaxed_by_dft_angstrom": {"symbols": ["Au", "Au", "Au", "Au", "Au", "Au", "Au", "Au", "Au", "Au", "Au", "Au", "Au", "Au", "Au", "Au", "Au", "Au", "Au", "Au", "Au", "Au", "Au", "Au", "Au", "Au", "Au", "Au", "Au", "Au", "Au", "Au", "Au", "Au", "Au", "Au", "Au", "Au", "Au", "Au", "Au", "Au", "Au", "Au", "Au", "Au", "Au", "Au", "Au", "Au", "Au", "Au", "Au", "Au", "Au", "Au", "Au", "Au", "Au", "Au", "Au", "Au", "Au", "Au", "Au", "Au", "Au", "Au", "Au", "Au", "Au", "Au", "Au", "Au", "Au", "Au", "Au", "Au", "Au", "Au", "Au", "Au", "Au", "Au", "Au", "Au", "Au", "Au", "Au", "Au", "Au", "Au", "Au", "Au", "Au", "Au", "As"], "cell": [[8.748961, 0.0, 0.0], [0.0, 8.748961, 0.0], [0.0, 0.874896, 22.723757]], "positions": [[0.733886, 8.960716, 17.627909], [2.190417, 2.653925, 18.189802], [0.733886, 5.00802, 18.876132], [2.1835, 7.459185, 19.683661], [0.733886, 1.177545, 20.343836], [2.187821, 3.592169, 20.951213], [0.733886, 5.998254, 21.712445], [2.179515, 8.441461, 22.380634], [0.733886, 1.274918, 0.33868], [2.19783, 3.694063, 0.998441], [0.733886, 6.118669, 1.763023], [2.174374, 8.544812, 2.386417], [0.733886, 2.270598, 3.055349], [2.185823, 4.699011, 3.809083], [0.733886, 7.041052, 4.59209], [2.163905, 0.773773, 5.146967], [2.19096, 6.579794, 17.005585], [0.733886, 2.239738, 15.773924], [2.190246, 4.600432, 15.113946], [0.733886, 7.073641, 14.604625], [2.188777, 0.669806, 13.899634], [0.733886, 3.096984, 13.067566], [2.189485, 5.585908, 12.442481], [0.733886, 8.026418, 11.839413], [2.181075, 1.66745, 11.030752], [0.733886, 4.104387, 10.390808], [2.184477, 6.618771, 9.787212], [0.733886, 9.006942, 8.954611], [2.163406, 2.591471, 8.216835], [0.733886, 5.118073, 7.717854], [2.192847, 7.504145, 7.023257], [0.733886, 3.185004, 5.765678], [3.649889, 8.949913, 17.619313], [5.108367, 2.646522, 18.183764], [3.647597, 4.999027, 18.857161], [5.108367, 7.452305, 19.670119], [3.64486, 1.161315, 20.323107], [5.108367, 3.581297, 20.913534], [3.640475, 6.003745, 21.667897], [5.108367, 8.430302, 22.358743], [3.63977, 1.247426, 0.296038], [5.108367, 3.644052, 0.877974], [3.621336, 6.140911, 1.695093], [5.108367, 8.525173, 2.344445], [3.61285, 2.196115, 3.021619], [5.108367, 4.544472, 3.461262], [3.576084, 7.137536, 4.493043], [5.108367, 0.789196, 5.056793], [5.108367, 6.570838, 16.997162], [3.64801, 2.234571, 15.77583], [5.108367, 4.595, 15.105244], [3.646818, 7.06345, 14.598426], [5.108367, 0.662862, 13.913192], [3.648144, 3.088894, 13.08048], [5.108367, 5.594784, 12.439243], [3.654136, 8.029436, 11.840651], [5.108367, 1.664003, 11.042948], [3.650868, 4.08124, 10.430156], [5.108367, 6.606447, 9.756785], [3.622724, 9.044941, 9.005129], [5.108367, 2.587088, 8.222153], [3.539991, 5.079043, 7.84169], [5.108367, 7.71473, 7.102352], [3.585438, 3.085937, 5.781675], [6.566844, 8.949913, 17.619313], [8.026317, 2.653925, 18.189802], [6.569136, 4.999027, 18.857161], [8.033233, 7.459185, 19.683661], [6.571873, 1.161315, 20.323107], [8.028912, 3.592169, 20.951213], [6.576259, 6.003745, 21.667897], [8.037218, 8.441461, 22.380634], [6.576963, 1.247426, 0.296038], [8.018904, 3.694063, 0.998441], [6.595397, 6.140911, 1.695093], [8.042359, 8.544812, 2.386417], [6.603884, 2.196115, 3.021619], [8.03091, 4.699011, 3.809083], [6.640649, 7.137536, 4.493043], [8.052828, 0.773773, 5.146967], [8.025773, 6.579794, 17.005585], [6.568723, 2.234571, 15.77583], [8.026488, 4.600432, 15.113946], [6.569915, 7.06345, 14.598426], [8.027957, 0.669806, 13.899634], [6.568589, 3.088894, 13.08048], [8.027248, 5.585908, 12.442481], [6.562597, 8.029436, 11.840651], [8.035658, 1.66745, 11.030752], [6.565865, 4.08124, 10.430156], [8.032256, 6.618771, 9.787212], [6.594009, 9.044941, 9.005129], [8.053328, 2.591471, 8.216835], [6.676742, 5.079043, 7.84169], [8.023887, 7.504145, 7.023257], [6.631296, 3.085937, 5.781675], [5.108367, 5.374528, 5.822108]]}}, {"cell": "clean Σ11(113) tilt boundary", "k_mesh": [4, 4, 2], "energy_eV": -1263695.1050534805, "stress_GPa": [[1.6013, 0.0228, -0.0602], [0.0228, 1.009, -0.0839], [-0.0602, -0.0839, 0.1366]], "total_site_moment_bohr_magnetons": 0.0, "start_made_by": "relaxation in the learned potential PET-OMat", "start_angstrom": {"symbols": ["Au", "Au", "Au", "Au", "Au", "Au", "Au", "Au", "Au", "Au", "Au", "Au", "Au", "Au", "Au", "Au", "Au", "Au", "Au", "Au", "Au", "Au", "Au", "Au", "Au", "Au", "Au", "Au", "Au", "Au", "Au", "Au", "Au", "Au", "Au", "Au", "Au", "Au", "Au", "Au", "Au", "Au", "Au", "Au", "Au", "Au", "Au", "Au", "Au", "Au", "Au", "Au", "Au", "Au", "Au", "Au", "Au", "Au", "Au", "Au", "Au", "Au", "Au", "Au", "Au", "Au", "Au", "Au", "Au", "Au", "Au", "Au", "Au", "Au", "Au", "Au", "Au", "Au", "Au", "Au", "Au", "Au", "Au", "Au", "Au", "Au", "Au", "Au", "Au", "Au", "Au", "Au", "Au", "Au", "Au", "Au"], "cell": [[8.748961, 0.0, -0.0], [0.0, 9.672341, 0.0], [-1.45816, 0.322411, 20.203903]], "positions": [[1.474496, 0.889188, 15.903014], [1.472455, 3.501271, 17.052538], [0.012107, 1.27836, 18.371809], [0.009896, 3.880504, 19.562474], [2.925532, 1.340649, 0.649553], [2.923322, 3.942793, 1.840217], [1.462973, 1.719882, 3.159488], [1.460933, 4.331966, 4.309012], [0.013176, 3.117841, 14.535569], [1.46879, 0.89803, 13.159774], [1.469209, 3.515287, 12.022887], [0.009664, 1.307419, 10.686783], [2.925765, 3.913735, 9.525243], [1.46622, 1.705866, 8.18914], [1.466639, 4.323123, 7.052253], [2.922253, 2.103312, 5.676458], [2.932656, 5.725358, 15.903014], [2.930615, 8.337442, 17.052538], [1.470267, 6.114531, 18.371809], [1.468057, 8.716675, 19.562474], [4.383692, 6.17682, 0.649553], [4.381482, 8.778964, 1.840217], [2.921134, 6.556053, 3.159488], [2.919093, 9.168136, 4.309012], [1.471336, 7.954012, 14.535569], [2.92695, 5.734201, 13.159774], [2.927369, 8.351458, 12.022887], [1.467824, 6.143589, 10.686783], [4.383925, 8.749905, 9.525243], [2.92438, 6.542037, 8.18914], [2.924799, 9.159294, 7.052253], [4.380413, 6.939483, 5.676458], [4.390816, 0.889188, 15.903014], [4.388776, 3.501271, 17.052538], [2.928428, 1.27836, 18.371809], [2.926217, 3.880504, 19.562474], [5.841853, 1.340649, 0.649553], [5.839642, 3.942793, 1.840217], [4.379294, 1.719882, 3.159488], [4.377253, 4.331966, 4.309012], [2.929496, 3.117841, 14.535569], [4.38511, 0.89803, 13.159774], [4.385529, 3.515287, 12.022887], [2.925984, 1.307419, 10.686783], [5.842086, 3.913735, 9.525243], [4.382541, 1.705866, 8.18914], [4.382959, 4.323123, 7.052253], [5.838574, 2.103312, 5.676458], [5.848977, 5.725358, 15.903014], [5.846936, 8.337442, 17.052538], [4.386588, 6.114531, 18.371809], [4.384377, 8.716675, 19.562474], [7.300013, 6.17682, 0.649553], [7.297802, 8.778964, 1.840217], [5.837454, 6.556053, 3.159488], [5.835413, 9.168136, 4.309012], [4.387656, 7.954012, 14.535569], [5.84327, 5.734201, 13.159774], [5.843689, 8.351458, 12.022887], [4.384144, 6.143589, 10.686783], [7.300246, 8.749905, 9.525243], [5.840701, 6.542037, 8.18914], [5.84112, 9.159294, 7.052253], [7.296734, 6.939483, 5.676458], [7.307137, 0.889188, 15.903014], [7.305096, 3.501271, 17.052538], [5.844748, 1.27836, 18.371809], [5.842537, 3.880504, 19.562474], [0.009212, 1.340649, 0.649553], [0.007001, 3.942793, 1.840217], [7.295614, 1.719882, 3.159488], [7.293574, 4.331966, 4.309012], [5.845817, 3.117841, 14.535569], [7.301431, 0.89803, 13.159774], [7.30185, 3.515287, 12.022887], [5.842305, 1.307419, 10.686783], [0.009445, 3.913735, 9.525243], [7.298861, 1.705866, 8.18914], [7.29928, 4.323123, 7.052253], [0.005933, 2.103312, 5.676458], [0.016336, 5.725358, 15.903014], [0.014295, 8.337442, 17.052538], [7.302908, 6.114531, 18.371809], [7.300698, 8.716675, 19.562474], [1.467372, 6.17682, 0.649553], [1.465161, 8.778964, 1.840217], [0.004813, 6.556053, 3.159488], [0.002772, 9.168136, 4.309012], [7.303977, 7.954012, 14.535569], [0.010629, 5.734201, 13.159774], [0.011048, 8.351458, 12.022887], [7.300465, 6.143589, 10.686783], [1.467605, 8.749905, 9.525243], [0.00806, 6.542037, 8.18914], [0.008479, 9.159294, 7.052253], [1.464093, 6.939483, 5.676458]]}, "relaxed_by_dft_angstrom": {"symbols": ["Au", "Au", "Au", "Au", "Au", "Au", "Au", "Au", "Au", "Au", "Au", "Au", "Au", "Au", "Au", "Au", "Au", "Au", "Au", "Au", "Au", "Au", "Au", "Au", "Au", "Au", "Au", "Au", "Au", "Au", "Au", "Au", "Au", "Au", "Au", "Au", "Au", "Au", "Au", "Au", "Au", "Au", "Au", "Au", "Au", "Au", "Au", "Au", "Au", "Au", "Au", "Au", "Au", "Au", "Au", "Au", "Au", "Au", "Au", "Au", "Au", "Au", "Au", "Au", "Au", "Au", "Au", "Au", "Au", "Au", "Au", "Au", "Au", "Au", "Au", "Au", "Au", "Au", "Au", "Au", "Au", "Au", "Au", "Au", "Au", "Au", "Au", "Au", "Au", "Au", "Au", "Au", "Au", "Au", "Au", "Au"], "cell": [[8.748961, 0.0, 0.0], [0.0, 9.672341, 0.0], [-1.45816, 0.322411, 20.203903]], "positions": [[1.462733, 0.82337, 15.901835], [1.465332, 3.448402, 17.048125], [0.008065, 1.247848, 18.374719], [0.009498, 3.867455, 19.557189], [2.92593, 1.353698, 0.654838], [2.927363, 3.973306, 1.837307], [1.470097, 1.772751, 3.163901], [1.472696, 4.397784, 4.310191], [0.010022, 3.039723, 14.536268], [1.473554, 0.843399, 13.15572], [1.470501, 3.47619, 12.028495], [0.010741, 1.298794, 10.679949], [2.924688, 3.92236, 9.532078], [1.464928, 1.744964, 8.183531], [1.461875, 4.377754, 7.056307], [2.925407, 2.181431, 5.675758], [2.920893, 5.65954, 15.901835], [2.923492, 8.284573, 17.048125], [1.466226, 6.084018, 18.374719], [1.467659, 8.703626, 19.557189], [4.384091, 6.189869, 0.654838], [4.385524, 8.809476, 1.837307], [2.928257, 6.608922, 3.163901], [2.930856, 9.233954, 4.310191], [1.468182, 7.875893, 14.536268], [2.931714, 5.67957, 13.15572], [2.928662, 8.31236, 12.028495], [1.468901, 6.134964, 10.679949], [4.382848, 8.75853, 9.532078], [2.923088, 6.581134, 8.183531], [2.920035, 9.213925, 7.056307], [4.383567, 7.017601, 5.675758], [4.379053, 0.82337, 15.901835], [4.381652, 3.448402, 17.048125], [2.924386, 1.247848, 18.374719], [2.925819, 3.867455, 19.557189], [5.842251, 1.353698, 0.654838], [5.843684, 3.973306, 1.837307], [4.386417, 1.772751, 3.163901], [4.389017, 4.397784, 4.310191], [2.926343, 3.039723, 14.536268], [4.389874, 0.843399, 13.15572], [4.386822, 3.47619, 12.028495], [2.927061, 1.298794, 10.679949], [5.841008, 3.92236, 9.532078], [4.381248, 1.744964, 8.183531], [4.378195, 4.377754, 7.056307], [5.841727, 2.181431, 5.675758], [5.837213, 5.65954, 15.901835], [5.839812, 8.284573, 17.048125], [4.382546, 6.084018, 18.374719], [4.383979, 8.703626, 19.557189], [7.300411, 6.189869, 0.654838], [7.301844, 8.809476, 1.837307], [5.844578, 6.608922, 3.163901], [5.847177, 9.233954, 4.310191], [4.384503, 7.875893, 14.536268], [5.848035, 5.67957, 13.15572], [5.844982, 8.31236, 12.028495], [4.385221, 6.134964, 10.679949], [7.299168, 8.75853, 9.532078], [5.839408, 6.581134, 8.183531], [5.836355, 9.213925, 7.056307], [7.299887, 7.017601, 5.675758], [7.295373, 0.82337, 15.901835], [7.297973, 3.448402, 17.048125], [5.840706, 1.247848, 18.374719], [5.842139, 3.867455, 19.557189], [0.00961, 1.353698, 0.654838], [0.011043, 3.973306, 1.837307], [7.302738, 1.772751, 3.163901], [7.305337, 4.397784, 4.310191], [5.842663, 3.039723, 14.536268], [7.306195, 0.843399, 13.15572], [7.303142, 3.47619, 12.028495], [5.843382, 1.298794, 10.679949], [0.008368, 3.92236, 9.532078], [7.297568, 1.744964, 8.183531], [7.294516, 4.377754, 7.056307], [0.009086, 2.181431, 5.675758], [0.004572, 5.65954, 15.901835], [0.007172, 8.284573, 17.048125], [7.298866, 6.084018, 18.374719], [7.300299, 8.703626, 19.557189], [1.46777, 6.189869, 0.654838], [1.469203, 8.809476, 1.837307], [0.011937, 6.608922, 3.163901], [0.014536, 9.233954, 4.310191], [7.300823, 7.875893, 14.536268], [0.015394, 5.67957, 13.15572], [0.012341, 8.31236, 12.028495], [7.301542, 6.134964, 10.679949], [1.466528, 8.75853, 9.532078], [0.006767, 6.581134, 8.183531], [0.003715, 9.213925, 7.056307], [1.467247, 7.017601, 5.675758]]}}, {"cell": "Σ11(113) tilt boundary with one As", "site": "in place of one Au, 0.3 Å from site 1, with like sites only 2.75 Å apart, 11 neighbours at 2.62–3.25 Å and the next at 3.95", "energy_from_the_grain_eV": -0.232, "k_mesh": [4, 4, 2], "energy_eV": -1255395.4905014408, "stress_GPa": [[1.3616, 0.0204, 0.0115], [0.0204, 0.8388, -0.0879], [0.0115, -0.0879, 0.0805]], "total_site_moment_bohr_magnetons": 0.0, "start_made_by": "relaxation in the learned potential PET-OMat", "start_angstrom": {"symbols": ["Au", "Au", "Au", "Au", "Au", "Au", "Au", "Au", "Au", "Au", "Au", "Au", "Au", "Au", "Au", "Au", "Au", "Au", "Au", "Au", "Au", "Au", "Au", "Au", "Au", "Au", "Au", "Au", "Au", "Au", "Au", "Au", "Au", "Au", "Au", "Au", "Au", "Au", "Au", "Au", "Au", "Au", "Au", "Au", "Au", "Au", "As", "Au", "Au", "Au", "Au", "Au", "Au", "Au", "Au", "Au", "Au", "Au", "Au", "Au", "Au", "Au", "Au", "Au", "Au", "Au", "Au", "Au", "Au", "Au", "Au", "Au", "Au", "Au", "Au", "Au", "Au", "Au", "Au", "Au", "Au", "Au", "Au", "Au", "Au", "Au", "Au", "Au", "Au", "Au", "Au", "Au", "Au", "Au", "Au", "Au"], "cell": [[8.748961, 0.0, 0.0], [0.0, 9.672341, 0.0], [-1.45816, 0.322411, 20.203903]], "positions": [[1.45861, 0.795109, 15.901778], [1.4632, 3.417786, 17.056036], [0.008919, 1.223588, 18.373138], [0.014871, 3.845827, 19.570561], [2.928123, 1.341419, 0.654411], [2.943955, 3.967451, 1.881764], [1.467949, 1.774656, 3.142649], [1.473479, 4.399789, 4.318571], [0.010133, 3.013822, 14.540584], [1.480099, 0.832344, 13.153984], [1.477252, 3.469202, 12.032503], [0.016044, 1.305382, 10.680218], [2.923249, 3.942858, 9.513539], [1.464574, 1.783581, 8.186237], [1.434176, 4.410897, 7.055351], [2.899271, 2.163187, 5.659315], [2.915772, 5.62891, 15.912059], [2.921138, 8.254278, 17.053015], [1.466475, 6.054003, 18.385861], [1.468928, 8.679107, 19.556162], [4.384221, 6.167947, 0.668981], [4.386624, 8.79698, 1.830284], [2.9364, 6.591178, 3.176327], [2.923872, 9.244167, 4.285315], [1.468798, 7.853962, 14.54471], [2.934813, 5.669174, 13.166943], [2.933115, 8.310322, 12.033066], [1.471042, 6.140138, 10.69978], [4.38358, 8.794789, 9.537461], [2.89402, 6.647786, 8.196897], [2.919671, 9.278922, 7.057872], [4.386542, 7.164894, 5.652467], [4.373788, 0.794591, 15.902598], [4.377984, 3.417564, 17.057714], [2.923474, 1.224305, 18.376364], [2.925085, 3.846056, 19.577793], [5.83964, 1.340967, 0.654131], [5.829109, 3.966613, 1.881429], [4.387163, 1.78894, 3.16466], [4.390811, 4.39424, 4.465658], [2.927771, 3.019114, 14.540478], [4.394271, 0.833517, 13.155304], [4.387302, 3.475466, 12.028007], [2.939655, 1.319085, 10.671409], [5.845466, 3.938306, 9.542026], [4.382677, 1.852267, 8.134061], [4.421931, 4.738662, 7.090838], [5.866282, 2.155888, 5.650465], [5.83133, 5.627792, 15.911774], [5.836637, 8.252723, 17.053447], [4.380025, 6.053654, 18.385402], [4.383298, 8.678576, 19.556546], [7.296698, 6.165499, 0.664246], [7.306294, 8.793514, 1.824435], [5.84228, 6.589524, 3.176936], [5.86088, 9.24327, 4.279901], [4.383633, 7.855702, 14.542233], [5.849639, 5.667497, 13.166535], [5.847495, 8.308298, 12.032884], [4.385126, 6.143531, 10.692034], [7.305685, 8.78718, 9.542137], [5.879515, 6.678164, 8.214423], [5.837194, 9.288804, 7.054269], [7.317431, 7.065687, 5.669401], [7.28961, 0.793888, 15.902372], [7.294913, 3.416202, 17.053785], [5.838585, 1.222809, 18.37372], [5.835943, 3.844919, 19.570591], [0.010438, 1.339571, 0.640642], [0.012541, 3.966675, 1.839058], [7.310908, 1.77479, 3.138775], [7.314707, 4.399764, 4.317969], [5.839689, 3.017117, 14.539716], [7.31066, 0.82898, 13.155251], [7.306452, 3.468209, 12.039508], [5.840334, 1.311216, 10.67583], [0.007878, 3.944717, 9.54481], [7.300563, 1.786788, 8.1877], [7.266081, 4.419774, 7.058398], [0.00709, 2.209657, 5.674965], [-0.00124, 5.628579, 15.91558], [0.004555, 8.254335, 17.052523], [7.296985, 6.049863, 18.385428], [7.301474, 8.67571, 19.553276], [1.471124, 6.166363, 0.664694], [1.46919, 8.794165, 1.82618], [0.014789, 6.61095, 3.165049], [0.019065, 9.258686, 4.30304], [7.298406, 7.851721, 14.544183], [0.019999, 5.662671, 13.172332], [0.017898, 8.305261, 12.042559], [7.308203, 6.143071, 10.704515], [1.473978, 8.782024, 9.539753], [0.011201, 6.620635, 8.196966], [0.004116, 9.252001, 7.058591], [1.455669, 7.056044, 5.670908]]}, "relaxed_by_dft_angstrom": {"symbols": ["Au", "Au", "Au", "Au", "Au", "Au", "Au", "Au", "Au", "Au", "Au", "Au", "Au", "Au", "Au", "Au", "Au", "Au", "Au", "Au", "Au", "Au", "Au", "Au", "Au", "Au", "Au", "Au", "Au", "Au", "Au", "Au", "Au", "Au", "Au", "Au", "Au", "Au", "Au", "Au", "Au", "Au", "Au", "Au", "Au", "Au", "As", "Au", "Au", "Au", "Au", "Au", "Au", "Au", "Au", "Au", "Au", "Au", "Au", "Au", "Au", "Au", "Au", "Au", "Au", "Au", "Au", "Au", "Au", "Au", "Au", "Au", "Au", "Au", "Au", "Au", "Au", "Au", "Au", "Au", "Au", "Au", "Au", "Au", "Au", "Au", "Au", "Au", "Au", "Au", "Au", "Au", "Au", "Au", "Au", "Au"], "cell": [[8.748961, 0.0, 0.0], [0.0, 9.672341, 0.0], [-1.45816, 0.322411, 20.203903]], "positions": [[1.462294, 0.796984, 15.90188], [1.465977, 3.41659, 17.057124], [0.006935, 1.221043, 18.377115], [0.015082, 3.847076, 19.573053], [2.927742, 1.343865, 0.657554], [2.939827, 3.972627, 1.876776], [1.468946, 1.782698, 3.152926], [1.472044, 4.407996, 4.326361], [0.008869, 3.024429, 14.539974], [1.475331, 0.845477, 13.153374], [1.473299, 3.482099, 12.030315], [0.012422, 1.318048, 10.682391], [2.926172, 3.942565, 9.510542], [1.468888, 1.773928, 8.190189], [1.444864, 4.400572, 7.06619], [2.896942, 2.153535, 5.671115], [2.922843, 5.629355, 15.913733], [2.922862, 8.255861, 17.052578], [1.466618, 6.057848, 18.379324], [1.465095, 8.683362, 19.559844], [4.385105, 6.176532, 0.658768], [4.384624, 8.80179, 1.838385], [2.932324, 6.599341, 3.164132], [2.917398, 9.242839, 4.298884], [1.468971, 7.861533, 14.537769], [2.929065, 5.674849, 13.16661], [2.930154, 8.318514, 12.0369], [1.473136, 6.149486, 10.694602], [4.383967, 8.777745, 9.542029], [2.905434, 6.614942, 8.188075], [2.928696, 9.257603, 7.068144], [4.386011, 7.132054, 5.647219], [4.378809, 0.794293, 15.90323], [4.380294, 3.41544, 17.062896], [2.922715, 1.222571, 18.378356], [2.923343, 3.850485, 19.577194], [5.838983, 1.343099, 0.658929], [5.832328, 3.97049, 1.873366], [4.383583, 1.784309, 3.172265], [4.384021, 4.392841, 4.424263], [2.929663, 3.026678, 14.537597], [4.390099, 0.844456, 13.154825], [4.386501, 3.482892, 12.01941], [2.935253, 1.320865, 10.673242], [5.846091, 3.940043, 9.529842], [4.384888, 1.837306, 8.144884], [4.426003, 4.676008, 7.029161], [5.872663, 2.146585, 5.663843], [5.839097, 5.625632, 15.914765], [5.838766, 8.252398, 17.054604], [4.381613, 6.057567, 18.381048], [4.381697, 8.683159, 19.562288], [7.299144, 6.170129, 0.659], [7.302205, 8.798233, 1.833655], [5.841577, 6.597972, 3.167034], [5.855796, 9.243387, 4.296111], [4.385746, 7.855689, 14.54148], [5.847161, 5.673941, 13.168146], [5.846162, 8.319443, 12.036226], [4.385328, 6.14439, 10.698355], [7.303031, 8.785712, 9.539582], [5.870643, 6.64425, 8.202689], [5.837925, 9.266828, 7.066057], [7.318523, 7.056935, 5.671977], [7.293929, 0.793091, 15.903104], [7.298434, 3.413665, 17.059788], [5.839042, 1.221138, 18.379084], [5.837595, 3.846795, 19.57278], [0.009882, 1.340958, 0.65229], [0.013234, 3.970407, 1.844266], [7.305212, 1.781653, 3.150667], [7.305139, 4.406722, 4.322001], [5.839366, 3.02467, 14.540771], [7.306161, 0.843597, 13.155157], [7.302454, 3.481126, 12.035522], [5.837722, 1.315697, 10.674889], [0.010811, 3.951302, 9.54596], [7.301392, 1.778235, 8.192857], [7.281125, 4.407188, 7.06413], [0.009396, 2.202983, 5.681252], [0.004351, 5.626136, 15.909332], [0.006628, 8.251575, 17.04771], [7.299157, 6.052373, 18.38406], [7.299606, 8.679578, 19.558949], [1.471327, 6.171, 0.657695], [1.468, 8.799991, 1.833913], [0.012406, 6.613812, 3.163059], [0.013695, 9.259378, 4.304832], [7.30002, 7.858626, 14.540433], [0.015446, 5.678163, 13.162671], [0.014041, 8.319904, 12.033588], [7.300141, 6.149362, 10.699686], [1.474999, 8.782363, 9.537505], [0.012872, 6.619981, 8.19689], [0.008861, 9.24586, 7.059909], [1.456255, 7.051068, 5.671103]]}}, {"cell": "Σ11(113) tilt boundary with one As", "site": "in place of one Au, 0.4 Å from site 2, with like sites only 2.92 Å apart, 12 neighbours at 2.67–3.30 Å and the next at 4.03", "energy_from_the_grain_eV": -0.125, "k_mesh": [4, 4, 2], "energy_eV": -1255395.3809172597, "stress_GPa": [[1.2306, 0.0066, 0.0114], [0.0066, 0.8113, -0.0787], [0.0114, -0.0787, -0.1221]], "total_site_moment_bohr_magnetons": 0.0, "start_made_by": "relaxation in the learned potential PET-OMat", "start_angstrom": {"symbols": ["Au", "As", "Au", "Au", "Au", "Au", "Au", "Au", "Au", "Au", "Au", "Au", "Au", "Au", "Au", "Au", "Au", "Au", "Au", "Au", "Au", "Au", "Au", "Au", "Au", "Au", "Au", "Au", "Au", "Au", "Au", "Au", "Au", "Au", "Au", "Au", "Au", "Au", "Au", "Au", "Au", "Au", "Au", "Au", "Au", "Au", "Au", "Au", "Au", "Au", "Au", "Au", "Au", "Au", "Au", "Au", "Au", "Au", "Au", "Au", "Au", "Au", "Au", "Au", "Au", "Au", "Au", "Au", "Au", "Au", "Au", "Au", "Au", "Au", "Au", "Au", "Au", "Au", "Au", "Au", "Au", "Au", "Au", "Au", "Au", "Au", "Au", "Au", "Au", "Au", "Au", "Au", "Au", "Au", "Au", "Au"], "cell": [[8.748961, 0.0, 0.0], [0.0, 9.672341, 0.0], [-1.45816, 0.322411, 20.203903]], "positions": [[1.461153, 0.788955, 15.927586], [1.451728, 3.492433, 16.551734], [0.007941, 1.248802, 18.396417], [0.023891, 3.87878, 19.57069], [2.929741, 1.393419, 0.661483], [2.933179, 4.011859, 1.849205], [1.476921, 1.806043, 3.170542], [1.482991, 4.429088, 4.316564], [-0.059466, 2.99475, 14.447205], [1.471293, 0.827118, 13.156516], [1.47102, 3.468229, 11.987932], [0.008973, 1.290401, 10.684955], [2.928054, 3.928217, 9.519446], [1.465554, 1.758289, 8.187215], [1.459587, 4.400201, 7.056181], [2.927232, 2.209319, 5.682189], [2.939345, 5.657261, 15.915903], [2.926893, 8.269289, 17.072759], [1.466411, 6.091083, 18.408354], [1.471772, 8.734741, 19.576118], [4.387716, 6.215026, 0.676885], [4.390587, 8.844051, 1.849299], [2.934602, 6.648429, 3.179512], [2.938679, 9.270605, 4.320301], [1.465929, 7.863718, 14.545967], [2.929535, 5.665626, 13.154803], [2.925624, 8.296803, 12.037917], [1.470137, 6.135559, 10.681654], [4.380345, 8.754709, 9.540975], [2.923286, 6.596159, 8.19298], [2.918734, 9.23283, 7.064279], [4.385788, 7.04715, 5.688291], [4.382682, 0.793852, 15.918555], [4.37228, 3.412065, 17.095848], [2.926061, 1.24894, 18.396631], [2.915049, 3.880285, 19.569559], [5.8454, 1.374411, 0.666201], [5.853354, 3.998041, 1.86718], [4.391926, 1.806853, 3.172215], [4.395052, 4.429839, 4.31855], [2.985313, 2.993231, 14.451214], [4.397344, 0.806002, 13.15806], [4.397694, 3.455891, 12.00552], [2.929063, 1.291908, 10.683383], [5.839761, 3.923689, 9.531408], [4.378605, 1.757739, 8.184843], [4.379387, 4.401105, 7.059465], [5.844871, 2.206377, 5.687295], [5.830247, 5.618495, 15.933166], [5.839568, 8.246925, 17.069296], [4.380448, 6.067711, 18.404411], [4.393709, 8.69517, 19.581587], [7.304289, 6.195772, 0.686309], [7.307157, 8.835428, 1.852457], [5.848957, 6.643571, 3.182112], [5.854631, 9.268383, 4.322497], [4.380274, 7.847423, 14.554496], [5.848608, 5.646085, 13.1818], [5.843698, 8.282832, 12.04445], [4.389883, 6.129323, 10.692368], [7.302797, 8.753966, 9.541336], [5.839463, 6.599428, 8.193573], [5.835257, 9.234373, 7.067968], [7.302948, 7.046751, 5.68734], [7.286419, 0.795035, 15.918417], [7.300662, 3.4132, 17.096062], [5.841651, 1.225226, 18.393248], [5.844054, 3.866053, 19.589126], [0.012871, 1.373204, 0.66575], [0.011196, 3.997017, 1.86718], [7.308043, 1.803383, 3.174132], [7.313128, 4.430856, 4.33701], [5.837265, 3.009301, 14.560565], [7.292919, 0.807208, 13.158176], [7.289388, 3.455588, 12.003586], [5.842241, 1.276088, 10.670407], [0.008955, 3.927485, 9.522671], [7.301495, 1.755207, 8.189568], [7.291191, 4.399159, 7.072655], [0.01115, 2.206315, 5.683852], [-0.028388, 5.662868, 15.911572], [0.003163, 8.270967, 17.073149], [7.302684, 6.066467, 18.403561], [7.297913, 8.694246, 19.581107], [1.471899, 6.213951, 0.676062], [1.476022, 8.84308, 1.848545], [0.019545, 6.642632, 3.180782], [0.022249, 9.267388, 4.319594], [7.299659, 7.849495, 14.553272], [0.018326, 5.665984, 13.151115], [0.013649, 8.297358, 12.03842], [7.297176, 6.129474, 10.691374], [1.467433, 8.764713, 9.53898], [0.007951, 6.597714, 8.193076], [0.003108, 9.232364, 7.063845], [1.470327, 7.045766, 5.686228]]}, "relaxed_by_dft_angstrom": {"symbols": ["Au", "As", "Au", "Au", "Au", "Au", "Au", "Au", "Au", "Au", "Au", "Au", "Au", "Au", "Au", "Au", "Au", "Au", "Au", "Au", "Au", "Au", "Au", "Au", "Au", "Au", "Au", "Au", "Au", "Au", "Au", "Au", "Au", "Au", "Au", "Au", "Au", "Au", "Au", "Au", "Au", "Au", "Au", "Au", "Au", "Au", "Au", "Au", "Au", "Au", "Au", "Au", "Au", "Au", "Au", "Au", "Au", "Au", "Au", "Au", "Au", "Au", "Au", "Au", "Au", "Au", "Au", "Au", "Au", "Au", "Au", "Au", "Au", "Au", "Au", "Au", "Au", "Au", "Au", "Au", "Au", "Au", "Au", "Au", "Au", "Au", "Au", "Au", "Au", "Au", "Au", "Au", "Au", "Au", "Au", "Au"], "cell": [[8.748961, 0.0, 0.0], [0.0, 9.672341, 0.0], [-1.45816, 0.322411, 20.203903]], "positions": [[1.466126, 0.801683, 15.925164], [1.453458, 3.479475, 16.630431], [0.010669, 1.250205, 18.391051], [0.022159, 3.871224, 19.561526], [2.929472, 1.377305, 0.657006], [2.928766, 3.997462, 1.839966], [1.47563, 1.802087, 3.166666], [1.476588, 4.428842, 4.313112], [-0.047738, 3.006111, 14.474704], [1.468754, 0.829421, 13.160603], [1.468679, 3.468521, 12.000891], [0.008236, 1.29111, 10.691279], [2.928756, 3.924817, 9.523272], [1.465683, 1.756501, 8.193775], [1.465279, 4.395395, 7.05796], [2.927707, 2.206698, 5.683747], [2.939724, 5.653096, 15.923175], [2.927276, 8.274112, 17.069737], [1.468506, 6.099245, 18.414648], [1.470279, 8.729006, 19.579466], [4.388875, 6.203974, 0.672023], [4.389587, 8.83423, 1.85099], [2.931583, 6.642548, 3.175623], [2.933489, 9.267878, 4.322366], [1.467067, 7.874231, 14.55004], [2.92077, 5.666197, 13.162834], [2.924924, 8.296932, 12.039254], [1.466915, 6.129524, 10.686267], [4.381094, 8.756441, 9.540133], [2.924231, 6.592192, 8.193481], [2.922802, 9.232657, 7.068739], [4.385604, 7.041745, 5.684361], [4.391979, 0.796978, 15.919762], [4.384724, 3.421564, 17.088848], [2.925059, 1.251243, 18.390661], [2.914925, 3.871969, 19.564198], [5.842548, 1.368288, 0.661047], [5.850834, 3.992295, 1.855447], [4.388327, 1.801366, 3.171189], [4.388142, 4.426297, 4.307626], [2.979969, 3.008057, 14.482099], [4.392232, 0.81492, 13.162799], [4.391073, 3.461131, 12.013969], [2.927121, 1.291635, 10.689031], [5.83969, 3.929145, 9.52897], [4.383897, 1.757766, 8.188892], [4.383972, 4.39704, 7.054276], [5.84616, 2.206752, 5.684379], [5.837239, 5.63709, 15.91995], [5.841105, 8.2544, 17.070583], [4.380032, 6.070025, 18.395829], [4.388753, 8.696694, 19.577912], [7.303503, 6.195178, 0.674095], [7.304981, 8.832669, 1.848482], [5.847537, 6.639724, 3.174831], [5.850397, 9.26807, 4.321699], [4.381136, 7.853986, 14.552124], [5.843635, 5.658154, 13.168132], [5.841253, 8.291849, 12.035756], [4.383832, 6.129233, 10.688972], [7.300168, 8.756119, 9.540478], [5.842222, 6.593104, 8.187843], [5.840434, 9.228918, 7.070029], [7.304195, 7.045004, 5.679847], [7.28777, 0.795346, 15.918127], [7.29817, 3.421412, 17.086267], [5.84218, 1.227126, 18.391764], [5.843588, 3.865163, 19.578311], [0.013353, 1.366651, 0.660257], [0.011376, 3.992462, 1.854049], [7.304298, 1.802573, 3.166303], [7.31096, 4.431918, 4.322573], [5.840428, 3.028022, 14.552212], [7.291335, 0.815246, 13.160979], [7.293196, 3.46107, 12.010206], [5.841195, 1.289056, 10.67577], [0.007418, 3.926076, 9.524685], [7.303458, 1.753678, 8.191529], [7.294921, 4.393501, 7.064692], [0.012304, 2.207561, 5.682018], [-0.013563, 5.659973, 15.924134], [0.008212, 8.276193, 17.071209], [7.304313, 6.070288, 18.396719], [7.299743, 8.696313, 19.577772], [1.470413, 6.20478, 0.671848], [1.472904, 8.83473, 1.851816], [0.017281, 6.642695, 3.174475], [0.016988, 9.271535, 4.320338], [7.302081, 7.854572, 14.552166], [0.01748, 5.663921, 13.165155], [0.008716, 8.295192, 12.041769], [7.298456, 6.128172, 10.691384], [1.465747, 8.759595, 9.544748], [0.00695, 6.591266, 8.193079], [0.010646, 9.228783, 7.068111], [1.471956, 7.043197, 5.687526]]}}, {"cell": "Σ11(113) tilt boundary with one As", "site": "in place of one Au, 0.4 Å from site 3, with like sites only 2.92 Å apart, 12 neighbours at 2.66–3.33 Å and the next at 3.90", "energy_from_the_grain_eV": -0.119, "k_mesh": [4, 4, 2], "energy_eV": -1255395.375391189, "stress_GPa": [[1.3542, 0.0126, 0.0219], [0.0126, 0.7833, -0.0896], [0.0219, -0.0896, -0.1042]], "total_site_moment_bohr_magnetons": 0.0, "start_made_by": "relaxation in the learned potential PET-OMat", "start_angstrom": {"symbols": ["Au", "Au", "Au", "Au", "Au", "Au", "Au", "Au", "Au", "Au", "Au", "Au", "Au", "Au", "Au", "Au", "Au", "Au", "Au", "Au", "Au", "Au", "Au", "Au", "Au", "Au", "Au", "Au", "Au", "Au", "Au", "As", "Au", "Au", "Au", "Au", "Au", "Au", "Au", "Au", "Au", "Au", "Au", "Au", "Au", "Au", "Au", "Au", "Au", "Au", "Au", "Au", "Au", "Au", "Au", "Au", "Au", "Au", "Au", "Au", "Au", "Au", "Au", "Au", "Au", "Au", "Au", "Au", "Au", "Au", "Au", "Au", "Au", "Au", "Au", "Au", "Au", "Au", "Au", "Au", "Au", "Au", "Au", "Au", "Au", "Au", "Au", "Au", "Au", "Au", "Au", "Au", "Au", "Au", "Au", "Au"], "cell": [[8.748961, 0.0, 0.0], [0.0, 9.672341, 0.0], [-1.45816, 0.322411, 20.203903]], "positions": [[1.458126, 0.812658, 15.904773], [1.463305, 3.435819, 17.048956], [0.006345, 1.237928, 18.374625], [0.010083, 3.861815, 19.551638], [2.927376, 1.335076, 0.643356], [2.923832, 3.9534, 1.820815], [1.473808, 1.794668, 3.16014], [1.468542, 4.416977, 4.309525], [0.006201, 3.039634, 14.541967], [1.470728, 0.849868, 13.160738], [1.470492, 3.486981, 12.038955], [0.009805, 1.326657, 10.686559], [2.922435, 3.943232, 9.543623], [1.455814, 1.799966, 8.201], [1.459691, 4.426993, 7.061336], [2.908292, 2.172385, 5.686891], [2.916845, 5.651408, 15.90683], [2.92125, 8.272263, 17.055857], [1.466773, 6.07352, 18.377481], [1.469641, 8.689895, 19.567279], [4.386447, 6.168474, 0.651055], [4.391269, 8.79081, 1.850467], [2.911113, 6.615137, 3.136228], [2.942251, 9.25056, 4.328031], [1.465065, 7.875197, 14.544275], [2.931891, 5.683075, 13.164909], [2.928744, 8.319668, 12.036055], [1.465372, 6.158222, 10.701918], [4.383466, 8.775242, 9.540999], [2.921296, 6.622784, 8.22165], [2.920577, 9.255596, 7.080975], [4.376674, 6.624544, 5.5283], [4.374015, 0.813567, 15.905215], [4.381061, 3.437399, 17.049417], [2.923936, 1.229645, 18.372929], [2.928612, 3.849251, 19.549381], [5.847838, 1.335533, 0.643984], [5.856386, 3.955587, 1.822197], [4.393989, 1.734249, 3.143842], [4.393179, 4.288236, 4.273175], [2.92238, 3.035909, 14.543298], [4.388314, 0.844904, 13.161946], [4.386533, 3.480091, 12.040193], [2.926264, 1.312695, 10.690641], [5.846704, 3.943504, 9.54182], [4.380863, 1.776353, 8.197726], [4.380061, 4.37756, 7.072767], [5.863822, 2.17288, 5.686338], [5.835304, 5.653719, 15.909809], [5.836378, 8.276523, 17.054216], [4.382737, 6.073683, 18.375969], [4.385343, 8.689722, 19.566065], [7.303491, 6.19519, 0.658986], [7.312835, 8.821916, 1.847345], [5.869811, 6.616829, 3.142134], [5.859637, 9.251458, 4.32732], [4.380805, 7.873428, 14.543267], [5.84556, 5.683055, 13.166499], [5.843386, 8.319141, 12.036961], [4.386791, 6.140526, 10.696152], [7.304633, 8.789146, 9.543783], [5.845805, 6.622123, 8.218248], [5.826224, 9.253174, 7.079258], [7.266638, 7.082786, 5.697559], [7.290652, 0.814705, 15.904873], [7.29599, 3.439754, 17.049998], [5.841882, 1.238803, 18.374937], [5.846894, 3.862447, 19.553256], [0.013681, 1.359728, 0.657673], [0.015379, 3.996163, 1.83131], [7.314466, 1.795823, 3.159577], [7.319141, 4.418769, 4.310389], [5.839003, 3.037375, 14.543482], [7.305405, 0.849968, 13.160599], [7.300696, 3.487626, 12.038628], [5.84216, 1.31261, 10.690476], [0.010388, 3.970284, 9.548438], [7.304816, 1.798952, 8.201056], [7.301083, 4.426968, 7.061577], [0.011483, 2.226348, 5.684211], [0.000522, 5.653707, 15.914632], [0.005292, 8.276597, 17.055838], [7.297789, 6.082674, 18.384387], [7.301163, 8.705232, 19.561953], [1.468414, 6.194025, 0.657478], [1.469077, 8.821127, 1.847265], [0.016432, 6.634668, 3.195712], [0.025871, 9.268189, 4.322404], [7.296773, 7.875744, 14.544531], [0.014274, 5.685967, 13.172578], [0.0118, 8.325275, 12.040892], [7.306793, 6.15829, 10.701779], [1.460373, 8.789938, 9.544172], [0.009546, 6.62475, 8.181995], [0.000177, 9.263024, 7.067619], [1.516005, 7.07988, 5.696727]]}, "relaxed_by_dft_angstrom": {"symbols": ["Au", "Au", "Au", "Au", "Au", "Au", "Au", "Au", "Au", "Au", "Au", "Au", "Au", "Au", "Au", "Au", "Au", "Au", "Au", "Au", "Au", "Au", "Au", "Au", "Au", "Au", "Au", "Au", "Au", "Au", "Au", "As", "Au", "Au", "Au", "Au", "Au", "Au", "Au", "Au", "Au", "Au", "Au", "Au", "Au", "Au", "Au", "Au", "Au", "Au", "Au", "Au", "Au", "Au", "Au", "Au", "Au", "Au", "Au", "Au", "Au", "Au", "Au", "Au", "Au", "Au", "Au", "Au", "Au", "Au", "Au", "Au", "Au", "Au", "Au", "Au", "Au", "Au", "Au", "Au", "Au", "Au", "Au", "Au", "Au", "Au", "Au", "Au", "Au", "Au", "Au", "Au", "Au", "Au", "Au", "Au"], "cell": [[8.748961, 0.0, 0.0], [0.0, 9.672341, 0.0], [-1.45816, 0.322411, 20.203903]], "positions": [[1.466609, 0.812652, 15.905155], [1.465095, 3.435282, 17.051918], [0.006775, 1.238424, 18.376915], [0.008534, 3.865091, 19.555034], [2.928923, 1.343029, 0.649618], [2.925492, 3.964912, 1.827923], [1.472511, 1.788056, 3.157854], [1.463437, 4.408347, 4.308999], [0.007552, 3.037148, 14.539705], [1.46721, 0.849, 13.157863], [1.469805, 3.488008, 12.035621], [0.008656, 1.321526, 10.688467], [2.92321, 3.945527, 9.541076], [1.461589, 1.788408, 8.201204], [1.460417, 4.413183, 7.059737], [2.908495, 2.175125, 5.683846], [2.921873, 5.64995, 15.910507], [2.92372, 8.272082, 17.058866], [1.465903, 6.076321, 18.376584], [1.470495, 8.697955, 19.568703], [4.387324, 6.18095, 0.650692], [4.389362, 8.805286, 1.859517], [2.917792, 6.62392, 3.147414], [2.939632, 9.248033, 4.326505], [1.46944, 7.876109, 14.542875], [2.927223, 5.687611, 13.165517], [2.92801, 8.32398, 12.030711], [1.464413, 6.153817, 10.696119], [4.383904, 8.782156, 9.527913], [2.916979, 6.623205, 8.216583], [2.927226, 9.251096, 7.072154], [4.382378, 6.647119, 5.603184], [4.379707, 0.80945, 15.904602], [4.381216, 3.434296, 17.051822], [2.925056, 1.234012, 18.375391], [2.926407, 3.857606, 19.552926], [5.843733, 1.343602, 0.650216], [5.849669, 3.965956, 1.827055], [4.389001, 1.761855, 3.160846], [4.390543, 4.336497, 4.282951], [2.925565, 3.040465, 14.539694], [4.383784, 0.850277, 13.158545], [4.384988, 3.48905, 12.035399], [2.927681, 1.314615, 10.689144], [5.84396, 3.944402, 9.53854], [4.384585, 1.778717, 8.189209], [4.381749, 4.380983, 7.075969], [5.866957, 2.174935, 5.681923], [5.839334, 5.647559, 15.909155], [5.838442, 8.273746, 17.057413], [4.385213, 6.076885, 18.377075], [4.382919, 8.698807, 19.570867], [7.302267, 6.193787, 0.659461], [7.309977, 8.819696, 1.845344], [5.861863, 6.625649, 3.15266], [5.850258, 9.250631, 4.322833], [4.383174, 7.873387, 14.54198], [5.844545, 5.687193, 13.16401], [5.841167, 8.325884, 12.035813], [4.38405, 6.15162, 10.696012], [7.302251, 8.786271, 9.542457], [5.847654, 6.623736, 8.211927], [5.832706, 9.248325, 7.06737], [7.283674, 7.068581, 5.690887], [7.296449, 0.810155, 15.906149], [7.297987, 3.434808, 17.050663], [5.84262, 1.237512, 18.3782], [5.843139, 3.86361, 19.555447], [0.012978, 1.356452, 0.654571], [0.014439, 3.987304, 1.831637], [7.309343, 1.790565, 3.156688], [7.318281, 4.409563, 4.30753], [5.840386, 3.03552, 14.538312], [7.303648, 0.850448, 13.160246], [7.300798, 3.489007, 12.034383], [5.840129, 1.315213, 10.689585], [0.008009, 3.958561, 9.54072], [7.30422, 1.786721, 8.199385], [7.302951, 4.413084, 7.057191], [0.013031, 2.196059, 5.68097], [0.003828, 5.649804, 15.910881], [0.010295, 8.274943, 17.055054], [7.298152, 6.079791, 18.379171], [7.302199, 8.69967, 19.563615], [1.470906, 6.193166, 0.65668], [1.470205, 8.817953, 1.84602], [0.015685, 6.624831, 3.183754], [0.020272, 9.259173, 4.316803], [7.2976, 7.872873, 14.545718], [0.012528, 5.684378, 13.166995], [0.007524, 8.320372, 12.040432], [7.299423, 6.154295, 10.695408], [1.460233, 8.786059, 9.543196], [0.00767, 6.613487, 8.185967], [0.00656, 9.252953, 7.068016], [1.500737, 7.065534, 5.692424]]}}, {"cell": "clean Σ5(100) twist boundary", "k_mesh": [4, 4, 2], "energy_eV": -1316346.947718376, "stress_GPa": [[1.8846, -0.038, -0.0541], [-0.038, 1.7833, 0.018], [-0.0541, 0.018, 0.1908]], "total_site_moment_bohr_magnetons": 0.0, "start_made_by": "relaxation in the learned potential PET-OMat", "start_angstrom": {"symbols": ["Au", "Au", "Au", "Au", "Au", "Au", "Au", "Au", "Au", "Au", "Au", "Au", "Au", "Au", "Au", "Au", "Au", "Au", "Au", "Au", "Au", "Au", "Au", "Au", "Au", "Au", "Au", "Au", "Au", "Au", "Au", "Au", "Au", "Au", "Au", "Au", "Au", "Au", "Au", "Au", "Au", "Au", "Au", "Au", "Au", "Au", "Au", "Au", "Au", "Au", "Au", "Au", "Au", "Au", "Au", "Au", "Au", "Au", "Au", "Au", "Au", "Au", "Au", "Au", "Au", "Au", "Au", "Au", "Au", "Au", "Au", "Au", "Au", "Au", "Au", "Au", "Au", "Au", "Au", "Au", "Au", "Au", "Au", "Au", "Au", "Au", "Au", "Au", "Au", "Au", "Au", "Au", "Au", "Au", "Au", "Au", "Au", "Au", "Au", "Au"], "cell": [[8.748961, -2.91632, 0.0], [2.91632, 8.748961, 0.0], [1.749792, -0.583264, 21.268301]], "positions": [[10.52832, 2.248546, 17.20622], [4.685574, 2.324675, 16.860195], [4.673985, 5.31329, 17.206249], [7.675675, 2.337467, 17.205697], [10.43812, -0.601266, 17.205359], [11.928068, 3.802462, 19.191777], [6.127068, 3.735578, 19.197805], [9.05504, 0.870618, 19.289798], [3.24663, 0.924336, 19.188972], [3.276237, 3.7679, 19.193999], [0.018773, 0.001207, 0.010574], [10.527249, -0.582976, 21.277035], [10.520151, 2.338549, 21.267928], [2.93247, 2.913242, 0.02152], [2.925372, 5.834768, 0.012413], [1.524553, 1.449329, 2.097671], [10.176384, 1.483891, 2.09545], [10.205991, 4.327455, 2.100476], [4.397581, 4.381173, 1.99965], [7.325553, 1.516214, 2.091643], [2.9243, 3.003246, 4.083229], [3.014501, 5.853057, 4.08409], [5.776946, 2.914324, 4.083752], [8.778636, -0.061499, 4.0832], [8.767047, 2.927117, 4.429254], [2.695462, 1.97962, 14.71824], [10.855504, 3.252784, 14.71735], [4.333188, 4.31359, 14.71738], [6.668658, 2.67314, 14.717902], [9.053063, 0.868845, 15.063404], [4.685056, 2.32728, 12.633801], [4.145741, 6.396571, 12.731822], [9.364015, -1.114792, 12.734627], [8.74641, 2.862464, 12.725794], [11.046468, 1.177823, 12.729601], [9.642631, -3.206745, 10.644724], [9.058894, 0.871101, 10.633778], [2.635133, 2.047729, 10.646564], [10.817488, 3.204062, 10.642885], [4.393726, 4.380691, 10.655671], [8.767564, 2.924512, 8.655648], [2.406153, 4.073968, 8.559848], [4.706211, 2.389328, 8.563655], [4.088606, 6.366584, 8.554822], [9.30688, -1.14478, 8.557627], [10.757159, 3.272172, 6.571209], [4.399557, 4.382946, 6.226045], [6.783963, 2.578652, 6.571547], [9.119432, 0.938202, 6.572069], [2.597117, 1.999008, 6.572098], [4.695679, -0.667775, 17.20622], [10.518215, 5.240995, 16.860195], [7.590305, -0.519351, 17.206249], [1.843034, -0.578853, 17.205697], [7.521799, 5.231375, 17.205359], [6.095427, 0.886142, 19.191777], [9.043388, -2.097063, 19.197805], [6.138719, 6.703259, 19.289798], [9.079271, 3.840657, 19.188972], [9.108878, 6.684221, 19.193999], [5.851414, 2.917528, 0.010574], [7.610928, 5.249665, 21.277035], [4.68751, -0.577771, 21.267928], [8.765111, 5.829563, 0.02152], [5.841692, 0.002127, 0.012413], [7.357194, 4.36565, 2.097671], [4.343743, -1.432429, 2.09545], [4.37335, 1.411135, 2.100476], [7.313901, -1.451468, 1.99965], [4.409232, 7.348855, 2.091643], [8.756941, 5.919566, 4.083229], [5.930821, 0.020416, 4.08409], [11.609587, 5.830644, 4.083752], [5.862316, 5.771142, 4.0832], [2.934406, 0.010796, 4.429254], [8.528103, 4.89594, 14.71824], [5.022863, 0.336463, 14.71735], [7.249509, -1.519051, 14.71738], [9.584978, -3.159501, 14.717902], [6.136743, 6.701486, 15.063404], [10.517697, 5.2436, 12.633801], [7.062061, 0.56393, 12.731822], [6.447695, 4.717849, 12.734627], [2.913769, -0.053857, 12.725794], [5.213827, -1.738497, 12.729601], [6.72631, 2.625896, 10.644724], [6.142574, 6.703742, 10.633778], [8.467774, 4.96405, 10.646564], [4.984847, 0.287742, 10.642885], [7.310047, -1.45195, 10.655671], [2.934923, 0.008191, 8.655648], [5.322473, -1.758673, 8.559848], [10.538852, 5.305648, 8.563655], [7.004926, 0.533943, 8.554822], [6.39056, 4.687861, 8.557627], [4.924518, 0.355851, 6.571209], [7.315878, -1.449695, 6.226045], [3.867642, 8.411293, 6.571547], [6.203112, 6.770843, 6.572069], [8.429758, 4.915328, 6.572098]]}, "relaxed_by_dft_angstrom": {"symbols": ["Au", "Au", "Au", "Au", "Au", "Au", "Au", "Au", "Au", "Au", "Au", "Au", "Au", "Au", "Au", "Au", "Au", "Au", "Au", "Au", "Au", "Au", "Au", "Au", "Au", "Au", "Au", "Au", "Au", "Au", "Au", "Au", "Au", "Au", "Au", "Au", "Au", "Au", "Au", "Au", "Au", "Au", "Au", "Au", "Au", "Au", "Au", "Au", "Au", "Au", "Au", "Au", "Au", "Au", "Au", "Au", "Au", "Au", "Au", "Au", "Au", "Au", "Au", "Au", "Au", "Au", "Au", "Au", "Au", "Au", "Au", "Au", "Au", "Au", "Au", "Au", "Au", "Au", "Au", "Au", "Au", "Au", "Au", "Au", "Au", "Au", "Au", "Au", "Au", "Au", "Au", "Au", "Au", "Au", "Au", "Au", "Au", "Au", "Au", "Au"], "cell": [[8.748961, -2.91632, 0.0], [2.91632, 8.748961, 0.0], [1.749792, -0.583264, 21.268301]], "positions": [[10.526207, 2.264002, 17.208182], [4.684093, 2.327112, 16.847706], [4.674184, 5.304876, 17.207951], [7.659124, 2.337966, 17.210229], [10.451172, -0.59909, 17.207412], [11.932421, 3.810074, 19.191038], [6.125629, 3.748337, 19.205041], [9.05925, 0.8701, 19.289341], [3.245659, 0.915497, 19.188831], [3.271506, 3.769402, 19.191925], [0.018774, 0.001207, 0.010574], [10.532606, -0.584734, 21.27878], [10.524332, 2.340078, 21.271041], [2.928289, 2.911713, 0.018408], [2.920015, 5.836526, 0.010669], [1.5202, 1.441717, 2.098411], [10.181115, 1.48239, 2.097524], [10.206961, 4.336295, 2.100617], [4.393371, 4.381691, 2.000107], [7.326992, 1.503454, 2.084407], [2.926414, 2.98779, 4.081267], [3.001449, 5.850881, 4.082037], [5.793497, 2.913825, 4.07922], [8.778437, -0.053084, 4.081498], [8.768527, 2.92468, 4.441743], [2.686326, 1.989192, 14.716188], [10.850295, 3.246172, 14.715649], [4.344153, 4.324686, 14.715418], [6.682198, 2.663608, 14.71337], [9.05571, 0.869907, 15.075893], [4.681378, 2.329391, 12.634258], [4.146825, 6.405272, 12.732562], [9.359488, -1.122446, 12.734768], [8.755216, 2.871808, 12.718558], [11.051153, 1.176186, 12.731675], [9.642631, -3.206745, 10.644724], [9.061322, 0.867369, 10.63689], [2.629792, 2.049537, 10.64482], [10.822828, 3.202255, 10.644629], [4.391299, 4.384423, 10.652558], [8.771243, 2.922401, 8.655191], [2.401467, 4.075605, 8.557774], [4.697404, 2.379983, 8.570891], [4.093133, 6.374237, 8.554681], [9.305796, -1.153481, 8.556887], [10.766295, 3.262599, 6.573261], [4.396911, 4.381885, 6.213555], [6.770423, 2.588183, 6.576078], [9.108468, 0.927105, 6.574031], [2.602325, 2.005619, 6.5738], [4.693566, -0.652319, 17.208182], [10.516734, 5.243432, 16.847706], [7.590505, -0.527765, 17.207951], [1.826484, -0.578354, 17.210229], [7.534852, 5.233551, 17.207412], [6.09978, 0.893754, 19.191038], [9.041949, -2.084303, 19.205041], [6.142929, 6.702741, 19.289341], [9.0783, 3.831817, 19.188831], [9.104147, 6.685722, 19.191925], [5.851414, 2.917528, 0.010574], [7.616285, 5.247906, 21.27878], [4.691691, -0.576242, 21.271041], [8.760929, 5.828033, 0.018408], [5.836336, 0.003885, 0.010669], [7.352841, 4.358038, 2.098411], [4.348474, -1.433931, 2.097524], [4.374321, 1.419974, 2.100617], [7.309692, -1.450949, 2.000107], [4.410671, 7.336095, 2.084407], [8.759055, 5.90411, 4.081267], [5.917769, 0.018241, 4.082037], [11.626137, 5.830146, 4.07922], [5.862116, 5.779556, 4.081498], [2.935887, 0.008359, 4.441743], [8.518966, 4.905513, 14.716188], [5.017655, 0.329852, 14.715649], [7.260473, -1.507954, 14.715418], [9.598518, -3.169032, 14.71337], [6.139389, 6.702547, 15.075893], [10.514018, 5.245711, 12.634258], [7.063145, 0.572632, 12.732562], [6.443167, 4.710195, 12.734768], [2.922576, -0.044512, 12.718558], [5.218513, -1.740134, 12.731675], [6.72631, 2.625896, 10.644724], [6.145001, 6.700009, 10.63689], [8.462433, 4.965857, 10.64482], [4.990188, 0.285934, 10.644629], [7.307619, -1.448218, 10.652558], [2.938603, 0.00608, 8.655191], [5.317788, -1.757035, 8.557774], [10.530045, 5.296304, 8.570891], [7.009453, 0.541597, 8.554681], [6.389475, 4.67916, 8.556887], [4.933654, 0.346279, 6.573261], [7.313232, -1.450756, 6.213555], [3.854103, 8.420824, 6.576078], [6.192147, 6.759746, 6.574031], [8.434966, 4.92194, 6.5738]]}}, {"cell": "Σ5(100) twist boundary with one As", "site": "in place of one Au, 0.3 Å from site 1, with like sites only 2.70 Å apart, 9 neighbours at 2.56–3.01 Å and the next at 3.40", "energy_from_the_grain_eV": -0.399, "k_mesh": [4, 4, 2], "energy_eV": -1308047.4993542589, "stress_GPa": [[1.7162, -0.0467, 0.1649], [-0.0467, 1.7091, -0.0193], [0.1649, -0.0193, 0.2847]], "total_site_moment_bohr_magnetons": 0.0, "start_made_by": "relaxation in the learned potential PET-OMat", "start_angstrom": {"symbols": ["Au", "Au", "Au", "Au", "Au", "Au", "Au", "Au", "Au", "Au", "Au", "Au", "Au", "Au", "Au", "Au", "Au", "Au", "Au", "Au", "Au", "Au", "Au", "Au", "Au", "Au", "Au", "Au", "Au", "Au", "Au", "Au", "Au", "Au", "Au", "Au", "Au", "Au", "Au", "Au", "Au", "Au", "Au", "Au", "Au", "Au", "Au", "As", "Au", "Au", "Au", "Au", "Au", "Au", "Au", "Au", "Au", "Au", "Au", "Au", "Au", "Au", "Au", "Au", "Au", "Au", "Au", "Au", "Au", "Au", "Au", "Au", "Au", "Au", "Au", "Au", "Au", "Au", "Au", "Au", "Au", "Au", "Au", "Au", "Au", "Au", "Au", "Au", "Au", "Au", "Au", "Au", "Au", "Au", "Au", "Au", "Au", "Au", "Au", "Au"], "cell": [[8.748961, -2.91632, 0.0], [2.91632, 8.748961, 0.0], [1.749792, -0.583264, 21.268301]], "positions": [[10.601906, 2.24854, 17.204715], [4.704074, 2.315387, 16.855527], [4.749555, 5.288283, 17.219152], [7.71342, 2.335253, 17.197914], [10.515002, -0.604161, 17.231565], [12.014208, 3.800931, 19.193636], [6.214649, 3.728767, 19.219791], [9.136751, 0.864083, 19.294276], [3.335672, 0.894832, 19.188739], [3.357667, 3.757972, 19.199842], [0.125431, -0.003205, 0.015781], [10.645118, -0.596577, 21.282527], [10.628599, 2.315984, 21.274319], [3.047359, 2.891879, 0.031161], [3.040985, 5.809186, 0.01182], [1.658832, 1.427119, 2.096281], [10.328469, 1.448647, 2.093469], [10.338189, 4.322812, 2.049061], [4.542585, 4.349153, 2.040003], [7.465736, 1.466882, 2.127137], [3.134395, 2.952364, 4.069729], [3.108742, 5.858388, 4.090479], [5.998047, 2.86766, 4.239589], [8.976688, -0.0895, 4.137319], [8.920173, 2.920897, 4.317822], [2.632071, 1.999475, 14.701837], [10.781043, 3.267711, 14.712431], [4.275201, 4.337034, 14.736333], [6.636124, 2.667005, 14.729227], [9.040077, 0.869492, 15.080205], [4.612469, 2.351003, 12.634405], [4.074321, 6.416435, 12.741503], [9.277334, -1.103653, 12.742561], [8.673948, 2.886272, 12.714566], [10.974818, 1.194991, 12.738974], [9.55038, -3.185051, 10.65408], [8.956134, 0.905184, 10.628236], [2.522624, 2.079476, 10.652952], [10.724718, 3.233124, 10.661759], [4.286165, 4.397901, 10.650137], [8.691833, 3.001146, 8.650572], [2.243221, 4.125675, 8.533593], [4.492766, 2.391283, 8.565309], [3.958351, 6.406545, 8.582991], [9.207888, -1.11019, 8.568101], [10.666581, 3.336378, 6.522441], [4.232389, 4.462205, 6.270175], [6.496173, 2.561891, 6.748549], [8.863401, 1.064883, 6.570316], [2.370367, 2.088052, 6.503523], [4.772224, -0.668561, 17.200427], [10.534425, 5.237813, 16.855631], [7.668466, -0.544957, 17.220718], [1.882067, -0.580373, 17.199893], [7.595781, 5.230415, 17.234048], [6.185355, 0.880736, 19.198197], [9.126468, -2.097777, 19.221868], [6.21889, 6.701492, 19.294081], [9.163232, 3.812126, 19.189017], [9.185363, 6.677759, 19.204285], [5.965594, 2.897647, 0.026466], [7.722719, 5.232227, 21.286156], [4.803396, -0.589992, 21.283669], [8.856832, 5.815361, 0.025055], [5.944208, -0.007146, 0.026618], [7.455222, 4.328828, 2.101114], [4.464409, -1.442158, 2.115914], [4.545178, 1.409842, 2.134133], [7.425307, -1.439771, 2.011084], [4.539526, 7.29705, 2.083898], [8.892098, 5.867572, 4.059659], [6.041296, -0.016951, 4.13002], [11.726025, 5.823169, 4.035494], [5.999256, 5.723189, 4.117539], [2.950849, -0.017368, 4.407637], [8.464709, 4.915999, 14.705995], [4.945732, 0.34674, 14.705578], [7.190229, -1.485652, 14.734631], [9.553792, -3.156318, 14.733662], [6.121806, 6.699324, 15.07938], [10.4502, 5.278315, 12.645047], [6.9847, 0.587607, 12.725061], [6.360244, 4.71757, 12.746305], [2.846553, -0.036937, 12.711329], [5.146063, -1.727651, 12.734313], [6.623751, 2.643472, 10.628931], [6.044829, 6.699949, 10.633012], [8.36406, 4.98913, 10.660529], [4.883514, 0.302062, 10.64546], [7.211137, -1.425008, 10.646419], [2.828205, 0.034758, 8.652287], [5.182824, -1.753679, 8.553083], [10.408062, 5.344022, 8.558424], [6.866211, 0.529395, 8.552196], [6.271743, 4.684998, 8.538747], [4.788418, 0.363036, 6.520239], [7.293413, -1.468838, 6.229058], [3.760333, 8.454872, 6.601009], [6.045246, 6.796679, 6.58712], [8.277733, 4.941929, 6.511414]]}, "relaxed_by_dft_angstrom": {"symbols": ["Au", "Au", "Au", "Au", "Au", "Au", "Au", "Au", "Au", "Au", "Au", "Au", "Au", "Au", "Au", "Au", "Au", "Au", "Au", "Au", "Au", "Au", "Au", "Au", "Au", "Au", "Au", "Au", "Au", "Au", "Au", "Au", "Au", "Au", "Au", "Au", "Au", "Au", "Au", "Au", "Au", "Au", "Au", "Au", "Au", "Au", "Au", "As", "Au", "Au", "Au", "Au", "Au", "Au", "Au", "Au", "Au", "Au", "Au", "Au", "Au", "Au", "Au", "Au", "Au", "Au", "Au", "Au", "Au", "Au", "Au", "Au", "Au", "Au", "Au", "Au", "Au", "Au", "Au", "Au", "Au", "Au", "Au", "Au", "Au", "Au", "Au", "Au", "Au", "Au", "Au", "Au", "Au", "Au", "Au", "Au", "Au", "Au", "Au", "Au"], "cell": [[8.748961, -2.91632, 0.0], [2.91632, 8.748961, 0.0], [1.749792, -0.583264, 21.268301]], "positions": [[10.606005, 2.251697, 17.20842], [4.708583, 2.322251, 16.85271], [4.750168, 5.293611, 17.217549], [7.716358, 2.340051, 17.198743], [10.515192, -0.603577, 17.230254], [12.022898, 3.797003, 19.202464], [6.215497, 3.732185, 19.219376], [9.140646, 0.866171, 19.292583], [3.341228, 0.897256, 19.187954], [3.361708, 3.755327, 19.199199], [0.127284, -0.006024, 0.020021], [10.641914, -0.597665, 21.279347], [10.628995, 2.315007, 21.272324], [3.044017, 2.892383, 0.028838], [3.037822, 5.806547, 0.020251], [1.652295, 1.425255, 2.094892], [10.311253, 1.44717, 2.097656], [10.33024, 4.32026, 2.061961], [4.532595, 4.351626, 2.035387], [7.452082, 1.472793, 2.120619], [3.09886, 2.960988, 4.070515], [3.10852, 5.858275, 4.096088], [5.966118, 2.877976, 4.197832], [8.936762, -0.08847, 4.132061], [8.91279, 2.922847, 4.328082], [2.631263, 2.000277, 14.701883], [10.7876, 3.267082, 14.714238], [4.274422, 4.341006, 14.732984], [6.635503, 2.669529, 14.729959], [9.038536, 0.874805, 15.079745], [4.610194, 2.35186, 12.637426], [4.06172, 6.418917, 12.731179], [9.276739, -1.100291, 12.744737], [8.675001, 2.884792, 12.722452], [10.971189, 1.195088, 12.738114], [9.545192, -3.182061, 10.655831], [8.958164, 0.905629, 10.631051], [2.524179, 2.077379, 10.655605], [10.719872, 3.231789, 10.649633], [4.290225, 4.400817, 10.654378], [8.672629, 2.992363, 8.65001], [2.256224, 4.115167, 8.53548], [4.514721, 2.392367, 8.569628], [3.970492, 6.397339, 8.57915], [9.199222, -1.11341, 8.565396], [10.66838, 3.332513, 6.532449], [4.245718, 4.455732, 6.264412], [6.485895, 2.551409, 6.686507], [8.899185, 1.057855, 6.579326], [2.393136, 2.063512, 6.515601], [4.774329, -0.666326, 17.203708], [10.540415, 5.239022, 16.854325], [7.671544, -0.541297, 17.218696], [1.882337, -0.577332, 17.200777], [7.59383, 5.233669, 17.232189], [6.191624, 0.879805, 19.194918], [9.131662, -2.098725, 19.220421], [6.221657, 6.700295, 19.29546], [9.167715, 3.814858, 19.188012], [9.191965, 6.672587, 19.199275], [5.961955, 2.898087, 0.020761], [7.721384, 5.231628, 21.282646], [4.804102, -0.593157, 21.275112], [8.861077, 5.813355, 0.025145], [5.94564, -0.011966, 0.019361], [7.454366, 4.329626, 2.096927], [4.45918, -1.44794, 2.107454], [4.527494, 1.407583, 2.117973], [7.423451, -1.445348, 2.007783], [4.532755, 7.302881, 2.085943], [8.885044, 5.871011, 4.063569], [6.01974, -0.018988, 4.119354], [11.725291, 5.821161, 4.044834], [5.992506, 5.732743, 4.111816], [2.968407, -0.012242, 4.411202], [8.468098, 4.910327, 14.710624], [4.946361, 0.35136, 14.710119], [7.18887, -1.487944, 14.736461], [9.555005, -3.155104, 14.729918], [6.121497, 6.705365, 15.078359], [10.442955, 5.27779, 12.645363], [6.981872, 0.586827, 12.733809], [6.357334, 4.726686, 12.75361], [2.844004, -0.038474, 12.715683], [5.140245, -1.727025, 12.742372], [6.624585, 2.648429, 10.643024], [6.044372, 6.706227, 10.630828], [8.36046, 4.988862, 10.665057], [4.883481, 0.302287, 10.649134], [7.208202, -1.422606, 10.655467], [2.823803, 0.036387, 8.657799], [5.19661, -1.749474, 8.561102], [10.414879, 5.336996, 8.569893], [6.880034, 0.546493, 8.55724], [6.273137, 4.676895, 8.528552], [4.810085, 0.357937, 6.54084], [7.29845, -1.468697, 6.222299], [3.767718, 8.439202, 6.601857], [6.070315, 6.79992, 6.588881], [8.303268, 4.945728, 6.530025]]}}, {"cell": "Σ5(100) twist boundary with one As", "site": "in place of one Au, 0.5 Å from site 2, 4 neighbours at 2.65–2.71 Å and the next at 2.95", "energy_from_the_grain_eV": -0.337, "k_mesh": [4, 4, 2], "energy_eV": -1308047.433549903, "stress_GPa": [[1.4336, -0.0012, -0.0248], [-0.0012, 1.3766, -0.0211], [-0.0248, -0.0211, -0.1598]], "total_site_moment_bohr_magnetons": 0.0, "start_made_by": "relaxation in the learned potential PET-OMat", "start_angstrom": {"symbols": ["Au", "Au", "Au", "Au", "Au", "Au", "Au", "Au", "Au", "Au", "Au", "Au", "Au", "Au", "Au", "Au", "Au", "Au", "Au", "Au", "Au", "Au", "Au", "Au", "As", "Au", "Au", "Au", "Au", "Au", "Au", "Au", "Au", "Au", "Au", "Au", "Au", "Au", "Au", "Au", "Au", "Au", "Au", "Au", "Au", "Au", "Au", "Au", "Au", "Au", "Au", "Au", "Au", "Au", "Au", "Au", "Au", "Au", "Au", "Au", "Au", "Au", "Au", "Au", "Au", "Au", "Au", "Au", "Au", "Au", "Au", "Au", "Au", "Au", "Au", "Au", "Au", "Au", "Au", "Au", "Au", "Au", "Au", "Au", "Au", "Au", "Au", "Au", "Au", "Au", "Au", "Au", "Au", "Au", "Au", "Au", "Au", "Au", "Au", "Au"], "cell": [[8.748961, -2.91632, 0.0], [2.91632, 8.748961, 0.0], [1.749792, -0.583264, 21.268301]], "positions": [[10.528775, 2.247091, 17.204072], [4.682107, 2.324855, 16.850762], [4.67119, 5.28654, 17.216325], [7.657781, 2.31085, 17.212427], [10.443401, -0.621063, 17.202135], [11.933338, 3.78148, 19.196117], [6.123969, 3.718296, 19.198728], [9.060453, 0.847411, 19.286424], [3.250537, 0.892765, 19.170893], [3.265812, 3.741707, 19.18875], [0.032902, -0.021835, -0.011449], [10.531947, -0.623777, 21.266522], [10.525891, 2.304366, 21.268967], [2.935392, 2.871125, 0.000853], [2.93324, 5.798342, -0.002347], [1.522483, 1.395712, 2.081413], [10.179572, 1.438443, 2.070715], [10.228409, 4.299855, 2.055614], [4.400067, 4.347072, 1.994154], [7.326057, 1.455839, 2.06463], [2.901558, 2.950249, 4.06008], [3.021311, 5.79639, 4.056226], [5.77498, 2.875196, 4.062933], [8.779173, -0.11903, 4.066194], [8.730414, 3.05133, 4.936993], [2.697252, 2.022005, 14.716258], [10.847165, 3.271284, 14.727355], [4.34371, 4.349724, 14.713616], [6.691033, 2.702094, 14.724029], [9.056376, 0.883576, 15.076073], [4.697, 2.358546, 12.645579], [4.137328, 6.441058, 12.745641], [9.365313, -1.080648, 12.746885], [8.75681, 2.909844, 12.709926], [11.0495, 1.217568, 12.736408], [9.642387, -3.152253, 10.672112], [9.066578, 0.910109, 10.634436], [2.641174, 2.090205, 10.670307], [10.819322, 3.243012, 10.636172], [4.384104, 4.418431, 10.672615], [8.77501, 2.957055, 8.640498], [2.42217, 4.123665, 8.55891], [4.702299, 2.384937, 8.599915], [4.074396, 6.443354, 8.580162], [9.333998, -1.092013, 8.581182], [10.828127, 3.348568, 6.576249], [4.389919, 4.397751, 6.200748], [6.703675, 2.602329, 6.612599], [9.142244, 0.915869, 6.564058], [2.672837, 2.042584, 6.589967], [4.693581, -0.677304, 17.193917], [10.511247, 5.239924, 16.849794], [7.590969, -0.54571, 17.20717], [1.820988, -0.603979, 17.20716], [7.522869, 5.200248, 17.198225], [6.09939, 0.859304, 19.182544], [9.041676, -2.111555, 19.193956], [6.146579, 6.683616, 19.277486], [9.080232, 3.800828, 19.185806], [9.100242, 6.649121, 19.170471], [5.844952, 2.879621, 0.003066], [7.614044, 5.218142, 21.254288], [4.699071, -0.611624, 21.261826], [8.765039, 5.800467, 0.00661], [5.832298, -0.041102, -0.013396], [7.345667, 4.320996, 2.063882], [4.35732, -1.47611, 2.087347], [4.37889, 1.378597, 2.087185], [7.315885, -1.489428, 1.993124], [4.431245, 7.292561, 2.072031], [8.790512, 5.856363, 4.053464], [5.913274, -0.013753, 4.072893], [11.641725, 5.747483, 4.070603], [5.906057, 5.747842, 4.089653], [2.938794, -0.002394, 4.434157], [8.523942, 4.937659, 14.711405], [5.029225, 0.35787, 14.725896], [7.259385, -1.483716, 14.706942], [9.594872, -3.13151, 14.722187], [6.13415, 6.711939, 15.074901], [10.511972, 5.269594, 12.637462], [7.073169, 0.615497, 12.74338], [6.443956, 4.739716, 12.739009], [2.926315, -0.017833, 12.744966], [5.219419, -1.711989, 12.735832], [6.731522, 2.66205, 10.639267], [6.127638, 6.735289, 10.665726], [8.460401, 5.001229, 10.638272], [4.994576, 0.31562, 10.673476], [7.312486, -1.406012, 10.675879], [2.936971, 0.043054, 8.68096], [5.283192, -1.709587, 8.59832], [10.526986, 5.366527, 8.590755], [7.017266, 0.558789, 8.565255], [6.35439, 4.71968, 8.58433], [4.935711, 0.309438, 6.576253], [7.319732, -1.420398, 6.202807], [3.849302, 8.545758, 6.595703], [6.097835, 6.795621, 6.582463], [8.392864, 5.05749, 6.633808]]}, "relaxed_by_dft_angstrom": {"symbols": ["Au", "Au", "Au", "Au", "Au", "Au", "Au", "Au", "Au", "Au", "Au", "Au", "Au", "Au", "Au", "Au", "Au", "Au", "Au", "Au", "Au", "Au", "Au", "Au", "As", "Au", "Au", "Au", "Au", "Au", "Au", "Au", "Au", "Au", "Au", "Au", "Au", "Au", "Au", "Au", "Au", "Au", "Au", "Au", "Au", "Au", "Au", "Au", "Au", "Au", "Au", "Au", "Au", "Au", "Au", "Au", "Au", "Au", "Au", "Au", "Au", "Au", "Au", "Au", "Au", "Au", "Au", "Au", "Au", "Au", "Au", "Au", "Au", "Au", "Au", "Au", "Au", "Au", "Au", "Au", "Au", "Au", "Au", "Au", "Au", "Au", "Au", "Au", "Au", "Au", "Au", "Au", "Au", "Au", "Au", "Au", "Au", "Au", "Au", "Au"], "cell": [[8.748961, -2.91632, 0.0], [2.91632, 8.748961, 0.0], [1.749792, -0.583264, 21.268301]], "positions": [[10.52885, 2.248343, 17.20634], [4.684738, 2.322424, 16.844056], [4.668674, 5.28939, 17.216433], [7.659916, 2.310168, 17.212019], [10.448952, -0.623169, 17.201774], [11.932433, 3.780649, 19.19936], [6.120308, 3.713208, 19.191941], [9.062378, 0.843635, 19.285459], [3.254379, 0.894728, 19.174359], [3.267516, 3.740817, 19.1873], [0.035467, -0.016664, -0.012271], [10.530448, -0.624256, 21.265745], [10.524806, 2.302971, 21.266421], [2.939691, 2.867416, 0.002625], [2.93076, 5.794456, 4.6e-05], [1.528966, 1.406732, 2.088845], [10.177707, 1.44127, 2.069201], [10.222898, 4.299605, 2.053429], [4.400369, 4.346216, 1.992502], [7.32554, 1.463017, 2.057637], [2.915247, 2.966252, 4.068581], [3.009941, 5.809473, 4.051571], [5.79886, 2.882258, 4.058382], [8.783691, -0.105796, 4.058725], [8.711409, 3.035812, 4.935894], [2.699247, 2.030356, 14.712956], [10.853362, 3.276341, 14.730052], [4.346159, 4.355905, 14.7104], [6.691253, 2.70205, 14.722591], [9.059373, 0.884243, 15.079412], [4.694002, 2.363471, 12.642931], [4.137072, 6.44204, 12.739994], [9.362506, -1.082075, 12.741641], [8.75656, 2.908992, 12.720435], [11.044246, 1.217711, 12.740082], [9.642225, -3.156775, 10.667312], [9.063984, 0.908662, 10.638974], [2.637781, 2.087562, 10.668499], [10.818228, 3.242505, 10.643553], [4.384564, 4.4188, 10.671145], [8.771932, 2.955534, 8.652491], [2.415096, 4.113268, 8.568151], [4.696687, 2.391223, 8.595003], [4.083462, 6.431045, 8.573141], [9.325187, -1.104722, 8.575042], [10.821568, 3.320553, 6.581068], [4.390621, 4.397359, 6.195206], [6.704221, 2.606248, 6.616466], [9.133875, 0.913582, 6.568425], [2.642283, 2.0318, 6.586133], [4.696345, -0.675771, 17.196001], [10.51392, 5.243146, 16.852042], [7.596913, -0.545242, 17.208214], [1.825519, -0.602661, 17.207718], [7.524121, 5.203152, 17.20157], [6.104182, 0.85605, 19.185638], [9.042073, -2.114681, 19.192141], [6.141715, 6.681528, 19.277925], [9.078701, 3.801529, 19.185403], [9.100609, 6.649439, 19.173175], [5.844996, 2.882166, 0.000461], [7.606255, 5.223418, 21.252486], [4.696016, -0.612257, 21.266618], [8.764974, 5.803475, 0.006604], [5.828605, -0.041981, -0.007927], [7.348398, 4.329877, 2.050815], [4.35039, -1.473119, 2.094063], [4.381148, 1.37893, 2.099003], [7.315492, -1.490112, 1.992117], [4.418556, 7.302215, 2.073052], [8.777074, 5.846555, 4.050229], [5.925539, -0.016895, 4.0737], [11.634233, 5.763957, 4.071573], [5.884805, 5.752317, 4.083402], [2.941847, -0.001542, 4.441739], [8.526418, 4.9361, 14.715268], [5.025911, 0.357147, 14.723093], [7.257181, -1.481, 14.706837], [9.596775, -3.123748, 14.723581], [6.135076, 6.713717, 15.076136], [10.514619, 5.271599, 12.642018], [7.070096, 0.614865, 12.743532], [6.44407, 4.745078, 12.742337], [2.924608, -0.01556, 12.743516], [5.218566, -1.710938, 12.733236], [6.729453, 2.660438, 10.645613], [6.129485, 6.739053, 10.660506], [8.457321, 5.000091, 10.648069], [4.99125, 0.31827, 10.671583], [7.309423, -1.409894, 10.672752], [2.937006, 0.041754, 8.677173], [5.290044, -1.708974, 8.593293], [10.532203, 5.354113, 8.594355], [7.013117, 0.557727, 8.568127], [6.361328, 4.721521, 8.58421], [4.9353, 0.339062, 6.57107], [7.32712, -1.42581, 6.195837], [3.855048, 8.5002, 6.59023], [6.141907, 6.794394, 6.576544], [8.415126, 5.044466, 6.634194]]}}, {"cell": "Σ5(100) twist boundary with one As", "site": "in place of one Au, 1.1 Å from site 4, with like sites only 2.85 Å apart, 6 neighbours at 2.50–2.83 Å and the next at 3.42", "energy_from_the_grain_eV": -0.224, "k_mesh": [4, 4, 2], "energy_eV": -1308047.3202548705, "stress_GPa": [[1.1654, -0.1343, 0.3602], [-0.1343, 1.1784, 0.1596], [0.3602, 0.1596, -0.1713]], "total_site_moment_bohr_magnetons": 0.0, "start_made_by": "relaxation in the learned potential PET-OMat", "start_angstrom": {"symbols": ["Au", "Au", "Au", "Au", "Au", "Au", "Au", "Au", "Au", "Au", "Au", "Au", "Au", "Au", "Au", "Au", "Au", "Au", "Au", "Au", "Au", "Au", "Au", "Au", "Au", "Au", "Au", "Au", "Au", "Au", "Au", "Au", "Au", "Au", "Au", "Au", "Au", "Au", "Au", "Au", "Au", "Au", "Au", "Au", "Au", "Au", "Au", "Au", "Au", "Au", "Au", "Au", "Au", "Au", "Au", "Au", "Au", "Au", "Au", "Au", "Au", "Au", "Au", "Au", "Au", "Au", "Au", "Au", "Au", "Au", "Au", "Au", "Au", "Au", "Au", "Au", "Au", "Au", "Au", "Au", "Au", "Au", "Au", "Au", "As", "Au", "Au", "Au", "Au", "Au", "Au", "Au", "Au", "Au", "Au", "Au", "Au", "Au", "Au", "Au"], "cell": [[8.748961, -2.91632, 0.0], [2.91632, 8.748961, 0.0], [1.749792, -0.583264, 21.268301]], "positions": [[10.215659, 2.238929, 17.193263], [4.4247, 2.379493, 17.035576], [4.363576, 5.290327, 17.218564], [7.336822, 2.104533, 17.18807], [10.218163, -0.667608, 17.061351], [11.70993, 3.753669, 19.254678], [5.919783, 3.709821, 19.182934], [8.86539, 0.781334, 19.25083], [3.045424, 0.879839, 19.204835], [3.022033, 3.734719, 19.192011], [-0.135991, -0.050977, -0.009296], [10.369833, -0.627576, 21.282008], [10.336619, 2.290889, 21.278559], [2.767481, 2.870342, 0.009999], [2.756099, 5.788339, 0.004389], [1.395694, 1.393767, 2.099969], [10.054462, 1.445476, 2.070061], [10.079673, 4.31456, 2.100796], [4.281344, 4.332488, 1.998625], [7.193518, 1.468259, 2.08038], [2.80443, 2.976893, 4.067423], [2.905603, 5.810098, 4.037633], [5.689202, 2.859005, 4.121127], [8.672436, -0.064767, 4.067596], [8.732307, 2.929471, 4.419335], [2.866117, 1.947549, 14.713784], [11.12398, 3.243557, 14.82636], [4.536139, 4.230802, 14.715751], [7.043845, 2.94336, 14.638443], [9.221776, 0.956328, 14.901635], [4.886151, 2.30661, 12.696229], [4.341294, 6.420069, 12.746504], [9.587859, -1.061809, 12.633992], [9.065915, 2.984952, 12.655749], [11.287949, 1.212783, 12.707877], [9.802326, -3.152825, 10.5691], [9.242309, 0.925877, 10.601795], [2.843394, 2.117714, 10.595615], [11.027712, 3.241117, 10.585986], [4.581869, 4.439131, 10.66699], [8.895146, 2.94695, 8.630734], [2.530606, 4.121466, 8.526464], [4.849842, 2.451349, 8.568192], [4.246171, 6.407049, 8.494857], [9.434109, -1.091582, 8.518789], [10.85886, 3.317734, 6.566796], [4.419239, 4.418783, 6.209916], [6.86037, 2.659926, 6.560982], [9.225343, 0.952432, 6.511372], [2.744689, 2.023753, 6.577671], [4.458938, -0.722156, 17.242409], [10.41947, 5.167407, 16.983747], [7.34395, -0.709859, 17.201807], [1.587596, -0.608382, 17.30115], [7.393755, 5.000541, 17.075237], [5.907509, 0.777999, 19.233004], [8.844822, -2.090878, 19.236007], [5.97453, 6.602726, 19.255481], [8.823509, 3.706204, 19.181198], [8.873081, 6.545112, 19.187371], [5.668844, 2.836552, 0.001202], [7.448417, 5.171475, 21.272524], [4.523898, -0.641361, 21.270109], [8.584811, 5.777687, 0.039149], [5.666392, -0.065202, 0.025054], [7.21272, 4.303183, 2.115422], [4.212422, -1.483457, 2.09209], [4.245711, 1.386706, 2.108347], [7.208111, -1.500483, 2.000992], [4.27901, 7.29949, 2.061771], [8.648807, 5.88299, 4.074072], [5.825334, -0.036657, 4.050818], [11.538501, 5.783651, 4.109162], [5.753204, 5.766976, 4.083453], [2.909538, 0.011292, 4.425872], [8.869971, 5.028082, 14.701866], [5.556706, 0.637702, 15.137644], [7.575502, -1.391597, 14.569788], [9.777594, -3.108275, 14.667559], [5.945322, 6.618124, 15.291111], [10.762792, 5.284244, 12.58362], [7.257621, 0.712357, 12.693633], [6.728387, 4.860466, 12.650337], [3.105111, 0.022958, 12.595063], [4.91916, -1.461212, 13.738345], [6.894781, 2.716964, 10.664625], [6.334217, 6.76567, 10.603691], [8.68289, 5.059084, 10.624198], [5.193885, 0.319329, 10.654605], [7.453579, -1.374963, 10.678322], [3.080974, 0.044812, 8.632565], [5.462953, -1.688948, 8.552571], [10.670708, 5.353018, 8.562549], [7.158611, 0.616313, 8.556348], [6.546954, 4.738627, 8.578424], [5.060427, 0.401111, 6.588996], [7.351097, -1.420266, 6.217876], [3.947848, 8.477339, 6.552248], [6.326354, 6.789829, 6.528513], [8.556726, 4.955175, 6.594231]]}, "relaxed_by_dft_angstrom": {"symbols": ["Au", "Au", "Au", "Au", "Au", "Au", "Au", "Au", "Au", "Au", "Au", "Au", "Au", "Au", "Au", "Au", "Au", "Au", "Au", "Au", "Au", "Au", "Au", "Au", "Au", "Au", "Au", "Au", "Au", "Au", "Au", "Au", "Au", "Au", "Au", "Au", "Au", "Au", "Au", "Au", "Au", "Au", "Au", "Au", "Au", "Au", "Au", "Au", "Au", "Au", "Au", "Au", "Au", "Au", "Au", "Au", "Au", "Au", "Au", "Au", "Au", "Au", "Au", "Au", "Au", "Au", "Au", "Au", "Au", "Au", "Au", "Au", "Au", "Au", "Au", "Au", "Au", "Au", "Au", "Au", "Au", "Au", "Au", "Au", "As", "Au", "Au", "Au", "Au", "Au", "Au", "Au", "Au", "Au", "Au", "Au", "Au", "Au", "Au", "Au"], "cell": [[8.748961, -2.91632, 0.0], [2.91632, 8.748961, 0.0], [1.749792, -0.583264, 21.268301]], "positions": [[10.241023, 2.222513, 17.19829], [4.443348, 2.376842, 17.03696], [4.367979, 5.282466, 17.222273], [7.385327, 2.138533, 17.17969], [10.220598, -0.662217, 17.056842], [11.729784, 3.74814, 19.266723], [5.934051, 3.709295, 19.175186], [8.873313, 0.78577, 19.255771], [3.048315, 0.883961, 19.200375], [3.034598, 3.730969, 19.202025], [-0.131682, -0.052431, -0.005024], [10.364499, -0.632272, 21.280936], [10.337656, 2.287189, 21.285286], [2.764497, 2.868311, 0.015076], [2.762009, 5.781224, 0.011193], [1.381711, 1.388668, 2.100352], [10.04319, 1.440731, 2.072495], [10.070368, 4.303743, 2.101674], [4.273859, 4.320425, 2.002922], [7.181637, 1.460676, 2.077948], [2.785013, 2.967495, 4.068773], [2.901461, 5.796046, 4.044146], [5.679193, 2.849305, 4.121808], [8.656484, -0.069688, 4.064776], [8.730306, 2.926645, 4.420045], [2.891239, 1.93551, 14.709241], [11.136602, 3.253444, 14.832837], [4.535084, 4.234209, 14.703144], [7.030209, 2.933925, 14.629476], [9.22905, 0.952944, 14.896308], [4.885071, 2.315654, 12.674179], [4.326331, 6.419774, 12.733577], [9.574802, -1.059275, 12.642097], [9.048605, 2.984622, 12.651496], [11.267322, 1.215261, 12.714715], [9.798474, -3.153021, 10.57241], [9.232615, 0.926829, 10.60321], [2.832619, 2.116712, 10.60131], [11.01428, 3.251001, 10.583511], [4.570297, 4.437558, 10.659446], [8.897752, 2.950487, 8.62705], [2.530433, 4.124035, 8.534576], [4.853385, 2.458747, 8.559412], [4.2496, 6.402951, 8.488251], [9.445567, -1.090063, 8.519788], [10.866095, 3.324993, 6.572608], [4.429871, 4.413131, 6.214271], [6.873588, 2.660829, 6.555411], [9.244056, 0.948767, 6.508062], [2.756991, 2.019475, 6.58111], [4.472415, -0.701382, 17.258325], [10.412777, 5.170956, 17.01213], [7.357323, -0.678521, 17.199836], [1.590644, -0.602362, 17.288359], [7.421443, 5.030511, 17.090128], [5.920948, 0.805801, 19.234176], [8.851119, -2.100434, 19.231297], [5.972888, 6.606729, 19.251238], [8.851676, 3.723577, 19.189154], [8.884271, 6.574255, 19.201458], [5.677049, 2.847529, 0.000108], [7.443199, 5.175798, 21.274647], [4.521649, -0.639191, 21.265529], [8.58189, 5.777788, 0.040836], [5.668037, -0.062023, 0.024782], [7.20228, 4.302668, 2.117865], [4.197405, -1.479609, 2.088184], [4.235631, 1.385132, 2.103645], [7.195813, -1.513961, 1.998819], [4.267079, 7.292594, 2.066128], [8.629652, 5.879375, 4.069575], [5.818792, -0.045762, 4.046528], [11.525681, 5.770358, 4.112456], [5.739467, 5.765343, 4.083255], [2.904839, 0.010037, 4.423094], [8.88859, 5.00203, 14.704392], [5.562537, 0.628052, 15.121523], [7.544542, -1.404697, 14.57454], [9.780243, -3.094888, 14.656738], [5.933429, 6.625639, 15.328394], [10.755031, 5.293428, 12.583166], [7.247896, 0.6992, 12.692285], [6.711445, 4.86664, 12.649518], [3.11385, 0.011251, 12.592881], [4.874757, -1.513762, 13.764295], [6.892147, 2.711905, 10.654215], [6.328841, 6.764733, 10.594714], [8.675603, 5.065935, 10.629516], [5.184319, 0.325269, 10.641217], [7.447435, -1.369885, 10.673931], [3.082894, 0.045795, 8.629779], [5.463091, -1.687727, 8.551615], [10.67351, 5.36388, 8.560451], [7.165563, 0.612186, 8.544471], [6.551897, 4.738763, 8.569043], [5.074596, 0.409088, 6.584542], [7.36074, -1.425126, 6.219076], [3.957989, 8.476044, 6.550485], [6.341938, 6.796303, 6.521754], [8.564924, 4.955795, 6.590347]]}}, {"cell": "Σ5(100) twist boundary with one As", "site": "interstitial, 9 neighbours at 2.50–3.17 Å and the next at 3.65", "energy_from_the_grain_eV": -0.125, "k_mesh": [4, 4, 2], "energy_eV": -1321210.6264924915, "stress_GPa": [[-0.0174, 0.0401, 0.0579], [0.0401, -0.0151, 0.3454], [0.0579, 0.3454, -1.4225]], "total_site_moment_bohr_magnetons": 0.0, "start_made_by": "relaxation in the learned potential PET-OMat", "start_angstrom": {"symbols": ["Au", "Au", "Au", "Au", "Au", "Au", "Au", "Au", "Au", "Au", "Au", "Au", "Au", "Au", "Au", "Au", "Au", "Au", "Au", "Au", "Au", "Au", "Au", "Au", "Au", "Au", "Au", "Au", "Au", "Au", "Au", "Au", "Au", "Au", "Au", "Au", "Au", "Au", "Au", "Au", "Au", "Au", "Au", "Au", "Au", "Au", "Au", "Au", "Au", "Au", "Au", "Au", "Au", "Au", "Au", "Au", "Au", "Au", "Au", "Au", "Au", "Au", "Au", "Au", "Au", "Au", "Au", "Au", "Au", "Au", "Au", "Au", "Au", "Au", "Au", "Au", "Au", "Au", "Au", "Au", "Au", "Au", "Au", "Au", "Au", "Au", "Au", "Au", "Au", "Au", "Au", "Au", "Au", "Au", "Au", "Au", "Au", "Au", "Au", "Au", "As"], "cell": [[8.748961, -2.91632, 0.0], [2.91632, 8.748961, 0.0], [1.749792, -0.583264, 21.268301]], "positions": [[10.597378, 2.063398, 17.108318], [4.460155, 2.299834, 16.893352], [4.717421, 5.098919, 17.2853], [7.660321, 2.146491, 17.303348], [10.36522, -0.860827, 17.23806], [11.885594, 3.586431, 19.259655], [6.099818, 3.582483, 19.249759], [9.062177, 0.701335, 19.294894], [3.199551, 0.735953, 19.256316], [3.205075, 3.592494, 19.213161], [-0.02766, -0.16608, 0.083825], [10.49921, -0.733491, 21.314336], [10.478338, 2.181244, 21.313668], [2.884799, 2.77372, 0.046144], [2.870808, 5.671937, 0.053585], [1.470311, 1.314272, 2.144855], [10.131608, 1.349404, 2.106465], [10.169895, 4.207188, 2.131585], [4.359483, 4.256227, 2.034188], [7.286301, 1.377664, 2.107286], [2.887111, 2.896977, 4.06958], [2.965426, 5.723131, 4.077496], [5.727495, 2.782378, 4.10807], [8.747899, -0.143715, 4.114031], [8.73224, 2.897746, 4.416546], [2.446086, 2.413485, 14.676373], [11.043719, 3.514547, 14.753646], [4.311264, 4.465268, 14.662695], [6.833784, 3.222277, 14.877272], [9.167693, 1.39209, 14.804833], [4.776162, 2.436792, 12.753659], [4.210564, 6.569035, 12.609101], [9.440464, -0.973915, 12.525433], [8.808781, 3.190606, 12.650552], [11.104341, 1.408832, 12.595727], [9.659109, -3.078682, 10.487182], [9.061718, 1.064054, 10.588651], [2.684947, 2.277814, 10.507579], [10.858061, 3.368864, 10.555688], [4.449565, 4.513747, 10.639892], [8.779235, 3.051861, 8.620122], [2.410755, 4.244933, 8.489761], [4.739218, 2.517023, 8.549549], [4.138679, 6.47299, 8.485173], [9.294988, -1.003835, 8.520078], [10.774024, 3.408888, 6.515996], [4.381675, 4.419927, 6.22328], [6.793268, 2.724948, 6.568616], [9.115125, 1.025481, 6.524319], [2.611317, 2.100173, 6.606036], [4.581093, -0.810848, 17.319983], [10.5052, 5.019761, 17.045575], [7.525227, -0.915835, 17.42298], [1.697709, -0.813874, 17.300636], [7.605895, 5.01928, 17.222548], [6.064502, 0.72364, 19.254506], [9.011249, -2.279245, 19.339272], [6.085746, 6.519451, 19.361783], [9.049051, 3.607919, 19.239697], [8.971168, 6.466202, 19.338529], [5.8096, 2.752777, 0.034602], [7.557657, 5.072817, 21.353656], [4.633016, -0.708856, 21.325036], [8.708945, 5.658192, 0.085729], [5.799186, -0.145815, 0.043124], [7.295823, 4.215791, 2.140056], [4.294477, -1.551709, 2.109315], [4.338076, 1.304372, 2.105823], [7.285861, -1.561097, 2.026265], [4.376237, 7.217156, 2.133302], [8.725709, 5.821438, 4.048757], [5.87334, -0.101426, 4.074763], [11.567668, 5.702753, 4.12501], [5.842985, 5.684146, 4.123442], [2.909731, -0.012353, 4.429154], [8.787822, 5.294894, 14.73968], [4.242153, 0.308718, 14.787237], [7.955348, -1.52947, 14.77116], [10.140104, -3.185616, 14.648802], [6.206331, 6.457806, 15.202005], [10.652043, 5.414461, 12.608313], [7.124819, 0.77659, 12.76273], [6.531145, 4.952468, 12.725403], [2.965868, 0.19547, 12.375573], [5.33856, -1.484408, 12.769928], [6.755801, 2.823862, 10.681023], [6.232634, 6.812734, 10.567336], [8.533967, 5.153697, 10.617113], [5.10075, 0.483355, 10.616599], [7.329048, -1.290219, 10.63019], [3.013192, 0.114665, 8.629698], [5.357215, -1.600337, 8.516589], [10.539936, 5.420577, 8.519106], [7.037942, 0.696277, 8.531137], [6.425491, 4.803458, 8.555863], [4.961224, 0.491484, 6.532042], [7.297247, -1.411848, 6.217705], [3.898719, 8.54783, 6.584618], [6.224149, 6.855306, 6.532667], [8.434636, 5.024831, 6.580697], [6.636634, 0.585318, 15.483064]]}, "relaxed_by_dft_angstrom": {"symbols": ["Au", "Au", "Au", "Au", "Au", "Au", "Au", "Au", "Au", "Au", "Au", "Au", "Au", "Au", "Au", "Au", "Au", "Au", "Au", "Au", "Au", "Au", "Au", "Au", "Au", "Au", "Au", "Au", "Au", "Au", "Au", "Au", "Au", "Au", "Au", "Au", "Au", "Au", "Au", "Au", "Au", "Au", "Au", "Au", "Au", "Au", "Au", "Au", "Au", "Au", "Au", "Au", "Au", "Au", "Au", "Au", "Au", "Au", "Au", "Au", "Au", "Au", "Au", "Au", "Au", "Au", "Au", "Au", "Au", "Au", "Au", "Au", "Au", "Au", "Au", "Au", "Au", "Au", "Au", "Au", "Au", "Au", "Au", "Au", "Au", "Au", "Au", "Au", "Au", "Au", "Au", "Au", "Au", "Au", "Au", "Au", "Au", "Au", "Au", "Au", "As"], "cell": [[8.748961, -2.91632, 0.0], [2.91632, 8.748961, 0.0], [1.749792, -0.583264, 21.268301]], "positions": [[10.571761, 2.086286, 17.136717], [4.461232, 2.283017, 16.936873], [4.693548, 5.112284, 17.275501], [7.636202, 2.172366, 17.295591], [10.361261, -0.827523, 17.24851], [11.892686, 3.601249, 19.27246], [6.089971, 3.586436, 19.251945], [9.046173, 0.718061, 19.295294], [3.198786, 0.74501, 19.254153], [3.205496, 3.610073, 19.229757], [-0.01382, -0.167563, 0.073479], [10.497745, -0.73048, 21.314845], [10.475821, 2.179432, 21.314885], [2.884691, 2.769663, 0.054784], [2.882996, 5.674341, 0.057062], [1.468783, 1.305111, 2.147912], [10.133467, 1.344638, 2.104912], [10.174284, 4.197553, 2.123753], [4.363132, 4.244518, 2.035492], [7.285965, 1.370176, 2.113527], [2.884134, 2.888911, 4.069953], [2.965506, 5.708338, 4.078739], [5.726207, 2.772592, 4.112517], [8.746482, -0.145781, 4.113641], [8.735627, 2.890678, 4.413889], [2.450066, 2.384309, 14.687605], [11.049127, 3.523853, 14.766575], [4.295155, 4.445814, 14.670359], [6.814507, 3.230775, 14.866781], [9.174664, 1.400578, 14.812064], [4.780875, 2.44004, 12.737863], [4.197814, 6.550922, 12.611221], [9.426537, -0.9698, 12.539734], [8.80093, 3.16349, 12.655109], [11.102041, 1.39646, 12.605728], [9.652571, -3.079815, 10.495421], [9.067951, 1.058373, 10.580354], [2.69239, 2.271526, 10.521376], [10.853839, 3.367616, 10.560343], [4.452282, 4.507932, 10.636037], [8.787152, 3.060219, 8.618561], [2.419013, 4.24473, 8.496622], [4.749617, 2.526711, 8.531964], [4.137067, 6.476725, 8.493389], [9.30466, -1.000846, 8.526331], [10.778132, 3.418442, 6.517998], [4.389574, 4.425624, 6.227124], [6.811751, 2.726242, 6.564796], [9.134812, 1.02724, 6.52594], [2.619551, 2.102992, 6.60872], [4.598077, -0.797879, 17.302726], [10.504184, 5.024136, 17.067674], [7.535495, -0.891068, 17.41873], [1.712463, -0.795205, 17.300063], [7.584511, 5.039836, 17.224576], [6.06118, 0.731586, 19.258287], [9.010778, -2.271553, 19.338539], [6.097497, 6.521884, 19.344411], [9.044106, 3.624575, 19.238664], [8.98336, 6.480695, 19.332662], [5.812922, 2.756719, 0.041664], [7.559795, 5.076739, 21.349558], [4.632589, -0.711653, 21.321759], [8.71183, 5.6544, 0.086736], [5.802692, -0.143866, 0.047084], [7.295321, 4.209001, 2.141098], [4.300676, -1.55792, 2.097364], [4.334691, 1.295038, 2.108443], [7.295045, -1.574097, 2.020993], [4.376815, 7.208087, 2.138707], [8.729512, 5.812888, 4.039806], [5.872957, -0.115722, 4.067422], [11.566445, 5.692959, 4.128324], [5.84699, 5.681454, 4.117524], [2.907356, -0.023627, 4.427209], [8.782429, 5.276734, 14.744296], [4.283275, 0.329308, 14.769837], [7.941077, -1.578388, 14.791161], [10.133985, -3.188319, 14.660249], [6.201593, 6.465778, 15.18829], [10.63924, 5.408494, 12.60422], [7.115126, 0.755661, 12.743179], [6.524324, 4.948414, 12.713949], [2.944372, 0.183457, 12.394561], [5.315325, -1.495721, 12.763345], [6.759502, 2.81153, 10.66292], [6.221021, 6.822661, 10.564767], [8.530374, 5.15283, 10.61864], [5.084645, 0.481778, 10.609226], [7.325681, -1.291572, 10.62476], [3.009679, 0.128608, 8.628542], [5.351995, -1.594219, 8.509985], [10.538251, 5.435653, 8.513545], [7.039882, 0.692505, 8.516138], [6.434605, 4.810982, 8.554379], [4.963581, 0.495004, 6.523891], [7.30245, -1.404317, 6.220463], [3.903722, 8.550371, 6.586481], [6.22113, 6.855238, 6.533901], [8.435213, 5.032234, 6.573276], [6.678469, 0.577201, 15.446628]]}}], "run_times": ["r²SCAN equation of state in the DFT code (1 atoms): 14 s on 16 vCPUs (Intel Xeon).", "vibrations with the learned potential PET-OMat (108 atoms): 68 s on 16 vCPUs (Intel Xeon).", "search for sites, and vibrations, with the learned potential PET-OMat, 4 runs (96 to 108 atoms): 103 to 323 s each on 16 vCPUs (AMD EPYC).", "r²SCAN relaxation, 7 runs (96 to 108 atoms): 41 to 391 s each on 16 vCPUs (AMD EPYC, Intel Xeon).", "r²SCAN relaxation, 10 runs (96 to 108 atoms): 173 to 578 s each on 60 vCPUs (AMD EPYC).", "search for the boundary's structure with the learned potential PET-OMat, 3 runs (96 to 100 atoms): 54 to 71 s each on 16 vCPUs (AMD EPYC, Intel Xeon)."]}